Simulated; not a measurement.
{"series": "XPS shifts: added H atoms in amorphous In–Ga–Zn oxides in which Zn is 1/6 of the cations", "what_changes": "how much of the rest is Ga, in place of In, and the rate of cooling where the members' names differ in it", "about": "These values are gathered from the members' own records, and the series may have further members that aren't given here. A pair of members is compared in the methods that have both. The methods disagree on it if two put it in opposite orders, each by more than any stated margin, and it's otherwise too close to tell if one is within that margin. Signs are counted likewise. A percentage is null where the mean size is within the margin. Agreement between methods doesn't show that they're right.", "quantities": [{"quantity": "the mean over a film of the In 3d shift of a metal with a share of the trapped electrons at charge −1 (with two electrons trapped on metals), with the hole, in eV", "methods_and_checks": ["Plane-wave PAW DFT in VASP 6.6.1, with the potentials In_d, Ga_d_GW, Zn, O and H, at 450 eV, in a periodic amorphous cell of about 72 metal atoms, made self-consistent at the one k-point (¼, ¼, ¼). Each run begins with a rough one in PBEsol, which in a charged cell gives a BRMIX warning, as it starts from neutral atoms. Every run is a single point at a structure that r²SCAN relaxed in our DFT code, in a cell that a learned potential had quenched. A defect's structure is a minimum from a search about one site. It needn't be the lowest there, nor its charge the stable one. The cell has one defect for about 100 O, and a uniform background cancels any charge. Its O are matched to the perfect film's by the least movement, which also names any vacant site, and a distance from the defect is from the nearest of that site and its H. r²SCAN and LAK are meta-GGAs, and HSE06 is a screened hybrid. A shift is a core electron's binding energy, as XPS sees it, less its element's mean in the perfect cell. An initial-state shift has no hole, and is that of the depth of r²SCAN's 1s level, for the metals too. A shift with the hole comes from the cost in total energy of taking an electron from one atom's O 1s, In 3d, Ga 2p or Zn 2p shell and out of the cell, while the valence electrons relax, without spin, and the atoms and the other core electrons are held. That cost less the 1s level's depth is set against its mean over eight O, or two atoms of that metal, drawn at random from the perfect cell, and the difference is added to the initial-state shift. A defect's cell is aligned with the perfect one on the levels of the half of the atoms that lie furthest from the defect. The atoms described are any hydroxyl's O, the nearest metal to any H on metal and, where electrons are trapped, the nearby metal or pair of metals whose spheres gain most s electrons in r²SCAN. Beside an H, those must also match the metals that hold the electrons in our DFT code. If that leaves no O or no metal, the most changed one is added, which is that within 4 Å whose 1s level the defect moves most, up or down. In, Ga and Zn count as bonded to O within 2.65, 2.35 and 2.5 Å, and to H within 2.45, 2.2 and 2.25, and H to O within 1.3. An initial-state shift can have the wrong sign beside a defect: in our first 450 or so defects, r²SCAN's hole added 0.4 to 1.0 eV at a hydroxyl, and took 0.3 to 1.0 eV from a metal with trapped electrons, 0.2 ± 0.1 from a hydride's metal and 0.1 ± 0.2 from an O beside a vacancy. Beside a charged defect that was alone, with no free carriers, the shifts would be roughly 0.2 eV higher for each positive charge and lower for each negative one, which can be 100% of them, and that isn't added. The few drawn atoms leave the zero of the shifts with a hole unsure by about 0.04 eV, or 8% of a shift of 0.5 eV. In five defects' cells, a cutoff of 600 eV or four k-points moved r²SCAN's shifts by at most 0.01 eV, or 2% of their mean size. Between gases, such shifts were within about 5% of those of PySCF with all electrons, though each metal had only two or three gases. No larger cell was tried, and no second code has repeated a film. Against hydroxyls' measured O 1s shifts in eight crystalline hydroxides and oxyhydroxides, r²SCAN's were 14% (0.16 eV) off on average, mostly too small, which passes our bar of 25%. LAK's and HSE06's were 12% off. In amorphous InGaZnO₄, ZnGa₂O₄ and ZnAl₂O₄, seven separations of O 1s from a metal's line, less the same in that metal's own oxide, were 92% (0.23 eV) off in r²SCAN, which misses that bar, though the sources themselves scatter by 0.1 to 0.3 eV. The shifts of metal–metal bonds in GaSe and InSe had the right sign and were 33% too small, but are too few for a test. No shift at a vacancy or a hydride was checked. Sites with no such form, which can be most of them, give no value. Two sites that lead to one form count once, and a quantity is over those that have it in all its methods. The methods share their atoms, so they can agree on a difference that is only the sample's scatter."], "members": [{"member": "In:Ga:Zn = 5:0:1, cooled at 30 K/ps", "note": "Over 44 values, with a standard error of about 0.03. In 38, the form is shallow in r²SCAN, and may ionise in a larger cell. In 30, the form leaves a lasting rearrangement of the film. In 44, the form is of a sort that in HSE06 is almost never as stable as charge +1, except in Ga-rich films with no In. In 4, the form lies over another that a wider search found at its site. In 7, the form relaxes to another structure in HSE06.", "r²SCAN": -0.35, "LAK": -0.39, "HSE06": -0.42}, {"member": "In:Ga:Zn = 4:1:1, cooled at 10 K/ps", "note": "Over 46 values, with a standard error of about 0.05. In 18, the form is shallow in r²SCAN, and may ionise in a larger cell. In 46, the form is of a sort that in HSE06 is almost never as stable as charge +1, except in Ga-rich films with no In. In 28, the form leaves a lasting rearrangement of the film. In 7, the form lies over another that a wider search found at its site. In 6, the form relaxes to another structure in HSE06.", "r²SCAN": -0.27, "LAK": -0.3}, {"member": "In:Ga:Zn = 3:2:1, cooled at 10 K/ps", "note": "Over 45 values, with a standard error of about 0.04. In 45, the form is of a sort that in HSE06 is almost never as stable as charge +1, except in Ga-rich films with no In. In 22, the form leaves a lasting rearrangement of the film. In 28, the form is shallow in r²SCAN, and may ionise in a larger cell. In 18, the form lies over another that a wider search found at its site.", "r²SCAN": -0.36, "LAK": -0.37, "HSE06": -0.43}, {"member": "In:Ga:Zn = 2:3:1, cooled at 10 K/ps", "note": "Over 33 values, with a standard error of about 0.06. In 15, the form is shallow in r²SCAN, and may ionise in a larger cell. In 6, the form lies over another that a wider search found at its site. In 33, the form is of a sort that in HSE06 is almost never as stable as charge +1, except in Ga-rich films with no In. In 12, the form leaves a lasting rearrangement of the film. In 2, the form relaxes to another structure in HSE06.", "r²SCAN": -0.5, "LAK": -0.51, "HSE06": -0.57}, {"member": "In:Ga:Zn = 1:4:1, cooled at 10 K/ps", "note": "Over 33 values, with a standard error of about 0.05. In 17, the form leaves a lasting rearrangement of the film. In 33, the form is of a sort that in HSE06 is almost never as stable as charge +1, except in Ga-rich films with no In. In 4, the form is shallow in r²SCAN, and may ionise in a larger cell. In 3, the form lies over another that a wider search found at its site. In 1, the form relaxes to another structure in HSE06.", "r²SCAN": -0.51, "LAK": -0.5, "HSE06": -0.57}]}, {"quantity": "the mean over a film of the In 3d shift of the most changed metal within 4 Å at charge +1, with the hole, in eV", "methods_and_checks": ["Plane-wave PAW DFT in VASP 6.6.1, with the potentials In_d, Ga_d_GW, Zn, O and H, at 450 eV, in a periodic amorphous cell of about 72 metal atoms, made self-consistent at the one k-point (¼, ¼, ¼). Each run begins with a rough one in PBEsol, which in a charged cell gives a BRMIX warning, as it starts from neutral atoms. Every run is a single point at a structure that r²SCAN relaxed in our DFT code, in a cell that a learned potential had quenched. A defect's structure is a minimum from a search about one site. It needn't be the lowest there, nor its charge the stable one. The cell has one defect for about 100 O, and a uniform background cancels any charge. Its O are matched to the perfect film's by the least movement, which also names any vacant site, and a distance from the defect is from the nearest of that site and its H. r²SCAN and LAK are meta-GGAs, and HSE06 is a screened hybrid. A shift is a core electron's binding energy, as XPS sees it, less its element's mean in the perfect cell. An initial-state shift has no hole, and is that of the depth of r²SCAN's 1s level, for the metals too. A shift with the hole comes from the cost in total energy of taking an electron from one atom's O 1s, In 3d, Ga 2p or Zn 2p shell and out of the cell, while the valence electrons relax, without spin, and the atoms and the other core electrons are held. That cost less the 1s level's depth is set against its mean over eight O, or two atoms of that metal, drawn at random from the perfect cell, and the difference is added to the initial-state shift. A defect's cell is aligned with the perfect one on the levels of the half of the atoms that lie furthest from the defect. The atoms described are any hydroxyl's O, the nearest metal to any H on metal and, where electrons are trapped, the nearby metal or pair of metals whose spheres gain most s electrons in r²SCAN. Beside an H, those must also match the metals that hold the electrons in our DFT code. If that leaves no O or no metal, the most changed one is added, which is that within 4 Å whose 1s level the defect moves most, up or down. In, Ga and Zn count as bonded to O within 2.65, 2.35 and 2.5 Å, and to H within 2.45, 2.2 and 2.25, and H to O within 1.3. An initial-state shift can have the wrong sign beside a defect: in our first 450 or so defects, r²SCAN's hole added 0.4 to 1.0 eV at a hydroxyl, and took 0.3 to 1.0 eV from a metal with trapped electrons, 0.2 ± 0.1 from a hydride's metal and 0.1 ± 0.2 from an O beside a vacancy. Beside a charged defect that was alone, with no free carriers, the shifts would be roughly 0.2 eV higher for each positive charge and lower for each negative one, which can be 100% of them, and that isn't added. The few drawn atoms leave the zero of the shifts with a hole unsure by about 0.04 eV, or 8% of a shift of 0.5 eV. In five defects' cells, a cutoff of 600 eV or four k-points moved r²SCAN's shifts by at most 0.01 eV, or 2% of their mean size. Between gases, such shifts were within about 5% of those of PySCF with all electrons, though each metal had only two or three gases. No larger cell was tried, and no second code has repeated a film. Against hydroxyls' measured O 1s shifts in eight crystalline hydroxides and oxyhydroxides, r²SCAN's were 14% (0.16 eV) off on average, mostly too small, which passes our bar of 25%. LAK's and HSE06's were 12% off. In amorphous InGaZnO₄, ZnGa₂O₄ and ZnAl₂O₄, seven separations of O 1s from a metal's line, less the same in that metal's own oxide, were 92% (0.23 eV) off in r²SCAN, which misses that bar, though the sources themselves scatter by 0.1 to 0.3 eV. The shifts of metal–metal bonds in GaSe and InSe had the right sign and were 33% too small, but are too few for a test. No shift at a vacancy or a hydride was checked. Sites with no such form, which can be most of them, give no value. Two sites that lead to one form count once, and a quantity is over those that have it in all its methods. The methods share their atoms, so they can agree on a difference that is only the sample's scatter."], "members": [{"member": "In:Ga:Zn = 5:0:1, cooled at 30 K/ps", "note": "Over 21 values, with a standard error of about 0.05. In 1, the form lies over another that a wider search found at its site. In 1, the form leaves a lasting rearrangement of the film.", "HSE06": 0.14}, {"member": "In:Ga:Zn = 4:1:1, cooled at 10 K/ps", "note": "Over 22 values, with a standard error of about 0.06. In 6, the form leaves a lasting rearrangement of the film. In 2, the form relaxes to another structure in HSE06. In 4, the form lies over another that a wider search found at its site.", "LAK": 0.24}, {"member": "In:Ga:Zn = 3:2:1, cooled at 10 K/ps", "note": "Over 12 values, with a standard error of about 0.08. In 2, the form leaves a lasting rearrangement of the film."}, {"member": "In:Ga:Zn = 2:3:1, cooled at 10 K/ps", "note": "Over 12 values, with a standard error of about 0.06. In 3, the form leaves a lasting rearrangement of the film. In 1, the form relaxes to another structure in HSE06. In 1, the form lies over another that a wider search found at its site.", "HSE06": 0.17}]}, {"quantity": "the mean over a film of the In 3d shift of the nearest metal to an H on metal at charge −1, with the hole, in eV", "methods_and_checks": ["Plane-wave PAW DFT in VASP 6.6.1, with the potentials In_d, Ga_d_GW, Zn, O and H, at 450 eV, in a periodic amorphous cell of about 72 metal atoms, made self-consistent at the one k-point (¼, ¼, ¼). Each run begins with a rough one in PBEsol, which in a charged cell gives a BRMIX warning, as it starts from neutral atoms. Every run is a single point at a structure that r²SCAN relaxed in our DFT code, in a cell that a learned potential had quenched. A defect's structure is a minimum from a search about one site. It needn't be the lowest there, nor its charge the stable one. The cell has one defect for about 100 O, and a uniform background cancels any charge. Its O are matched to the perfect film's by the least movement, which also names any vacant site, and a distance from the defect is from the nearest of that site and its H. r²SCAN and LAK are meta-GGAs, and HSE06 is a screened hybrid. A shift is a core electron's binding energy, as XPS sees it, less its element's mean in the perfect cell. An initial-state shift has no hole, and is that of the depth of r²SCAN's 1s level, for the metals too. A shift with the hole comes from the cost in total energy of taking an electron from one atom's O 1s, In 3d, Ga 2p or Zn 2p shell and out of the cell, while the valence electrons relax, without spin, and the atoms and the other core electrons are held. That cost less the 1s level's depth is set against its mean over eight O, or two atoms of that metal, drawn at random from the perfect cell, and the difference is added to the initial-state shift. A defect's cell is aligned with the perfect one on the levels of the half of the atoms that lie furthest from the defect. The atoms described are any hydroxyl's O, the nearest metal to any H on metal and, where electrons are trapped, the nearby metal or pair of metals whose spheres gain most s electrons in r²SCAN. Beside an H, those must also match the metals that hold the electrons in our DFT code. If that leaves no O or no metal, the most changed one is added, which is that within 4 Å whose 1s level the defect moves most, up or down. In, Ga and Zn count as bonded to O within 2.65, 2.35 and 2.5 Å, and to H within 2.45, 2.2 and 2.25, and H to O within 1.3. An initial-state shift can have the wrong sign beside a defect: in our first 450 or so defects, r²SCAN's hole added 0.4 to 1.0 eV at a hydroxyl, and took 0.3 to 1.0 eV from a metal with trapped electrons, 0.2 ± 0.1 from a hydride's metal and 0.1 ± 0.2 from an O beside a vacancy. Beside a charged defect that was alone, with no free carriers, the shifts would be roughly 0.2 eV higher for each positive charge and lower for each negative one, which can be 100% of them, and that isn't added. The few drawn atoms leave the zero of the shifts with a hole unsure by about 0.04 eV, or 8% of a shift of 0.5 eV. In five defects' cells, a cutoff of 600 eV or four k-points moved r²SCAN's shifts by at most 0.01 eV, or 2% of their mean size. Between gases, such shifts were within about 5% of those of PySCF with all electrons, though each metal had only two or three gases. No larger cell was tried, and no second code has repeated a film. Against hydroxyls' measured O 1s shifts in eight crystalline hydroxides and oxyhydroxides, r²SCAN's were 14% (0.16 eV) off on average, mostly too small, which passes our bar of 25%. LAK's and HSE06's were 12% off. In amorphous InGaZnO₄, ZnGa₂O₄ and ZnAl₂O₄, seven separations of O 1s from a metal's line, less the same in that metal's own oxide, were 92% (0.23 eV) off in r²SCAN, which misses that bar, though the sources themselves scatter by 0.1 to 0.3 eV. The shifts of metal–metal bonds in GaSe and InSe had the right sign and were 33% too small, but are too few for a test. No shift at a vacancy or a hydride was checked. Sites with no such form, which can be most of them, give no value. Two sites that lead to one form count once, and a quantity is over those that have it in all its methods. The methods share their atoms, so they can agree on a difference that is only the sample's scatter."], "members": [{"member": "In:Ga:Zn = 5:0:1, cooled at 30 K/ps", "note": "Over 25 values, with a standard error of about 0.06. In 25, the form is of a sort that usually isn't the lowest at this charge. In 10, the form leaves a lasting rearrangement of the film. In 3, the form lies over another that a wider search found at its site. In 2, the form relaxes to another structure in HSE06.", "r²SCAN": -0.1}, {"member": "In:Ga:Zn = 4:1:1, cooled at 10 K/ps", "note": "Over 15 values, with a standard error of about 0.05. In 15, the form is of a sort that usually isn't the lowest at this charge. In 2, the form relaxes to another structure in HSE06. In 3, the form leaves a lasting rearrangement of the film.", "r²SCAN": -0.09, "LAK": -0.1, "HSE06": -0.1}, {"member": "In:Ga:Zn = 3:2:1, cooled at 10 K/ps", "note": "Over 16 values, with a standard error of about 0.09. In 16, the form is of a sort that usually isn't the lowest at this charge. In 1, the form relaxes to another structure in HSE06. In 4, the form leaves a lasting rearrangement of the film.", "r²SCAN": -0.08, "LAK": -0.1, "HSE06": -0.1}, {"member": "In:Ga:Zn = 2:3:1, cooled at 10 K/ps", "note": "Over 11 values, with a standard error of about 0.11. In 11, the form is of a sort that usually isn't the lowest at this charge. In 5, the form leaves a lasting rearrangement of the film. In 2, the form relaxes to another structure in HSE06. In 1, the form lies over another that a wider search found at its site.", "r²SCAN": -0.08, "LAK": -0.09, "HSE06": -0.08}, {"member": "In:Ga:Zn = 1:4:1, cooled at 10 K/ps", "note": "Over 6 values, with a standard error of about 0.12. In 6, the form is of a sort that usually isn't the lowest at this charge. In 3, the form leaves a lasting rearrangement of the film. In 1, the form lies over another that a wider search found at its site.", "r²SCAN": -0.17, "LAK": -0.17}]}, {"quantity": "the mean over a film of the O 1s shift of a hydroxyl's O at charge +1, with the hole, in eV", "methods_and_checks": ["Plane-wave PAW DFT in VASP 6.6.1, with the potentials In_d, Ga_d_GW, Zn, O and H, at 450 eV, in a periodic amorphous cell of about 72 metal atoms, made self-consistent at the one k-point (¼, ¼, ¼). Each run begins with a rough one in PBEsol, which in a charged cell gives a BRMIX warning, as it starts from neutral atoms. Every run is a single point at a structure that r²SCAN relaxed in our DFT code, in a cell that a learned potential had quenched. A defect's structure is a minimum from a search about one site. It needn't be the lowest there, nor its charge the stable one. The cell has one defect for about 100 O, and a uniform background cancels any charge. Its O are matched to the perfect film's by the least movement, which also names any vacant site, and a distance from the defect is from the nearest of that site and its H. r²SCAN and LAK are meta-GGAs, and HSE06 is a screened hybrid. A shift is a core electron's binding energy, as XPS sees it, less its element's mean in the perfect cell. An initial-state shift has no hole, and is that of the depth of r²SCAN's 1s level, for the metals too. A shift with the hole comes from the cost in total energy of taking an electron from one atom's O 1s, In 3d, Ga 2p or Zn 2p shell and out of the cell, while the valence electrons relax, without spin, and the atoms and the other core electrons are held. That cost less the 1s level's depth is set against its mean over eight O, or two atoms of that metal, drawn at random from the perfect cell, and the difference is added to the initial-state shift. A defect's cell is aligned with the perfect one on the levels of the half of the atoms that lie furthest from the defect. The atoms described are any hydroxyl's O, the nearest metal to any H on metal and, where electrons are trapped, the nearby metal or pair of metals whose spheres gain most s electrons in r²SCAN. Beside an H, those must also match the metals that hold the electrons in our DFT code. If that leaves no O or no metal, the most changed one is added, which is that within 4 Å whose 1s level the defect moves most, up or down. In, Ga and Zn count as bonded to O within 2.65, 2.35 and 2.5 Å, and to H within 2.45, 2.2 and 2.25, and H to O within 1.3. An initial-state shift can have the wrong sign beside a defect: in our first 450 or so defects, r²SCAN's hole added 0.4 to 1.0 eV at a hydroxyl, and took 0.3 to 1.0 eV from a metal with trapped electrons, 0.2 ± 0.1 from a hydride's metal and 0.1 ± 0.2 from an O beside a vacancy. Beside a charged defect that was alone, with no free carriers, the shifts would be roughly 0.2 eV higher for each positive charge and lower for each negative one, which can be 100% of them, and that isn't added. The few drawn atoms leave the zero of the shifts with a hole unsure by about 0.04 eV, or 8% of a shift of 0.5 eV. In five defects' cells, a cutoff of 600 eV or four k-points moved r²SCAN's shifts by at most 0.01 eV, or 2% of their mean size. Between gases, such shifts were within about 5% of those of PySCF with all electrons, though each metal had only two or three gases. No larger cell was tried, and no second code has repeated a film. Against hydroxyls' measured O 1s shifts in eight crystalline hydroxides and oxyhydroxides, r²SCAN's were 14% (0.16 eV) off on average, mostly too small, which passes our bar of 25%. LAK's and HSE06's were 12% off. In amorphous InGaZnO₄, ZnGa₂O₄ and ZnAl₂O₄, seven separations of O 1s from a metal's line, less the same in that metal's own oxide, were 92% (0.23 eV) off in r²SCAN, which misses that bar, though the sources themselves scatter by 0.1 to 0.3 eV. The shifts of metal–metal bonds in GaSe and InSe had the right sign and were 33% too small, but are too few for a test. No shift at a vacancy or a hydride was checked. Sites with no such form, which can be most of them, give no value. Two sites that lead to one form count once, and a quantity is over those that have it in all its methods. The methods share their atoms, so they can agree on a difference that is only the sample's scatter."], "members": [{"member": "In:Ga:Zn = 5:0:1, cooled at 30 K/ps", "note": "Over 28 values, with a standard error of about 0.06. In 3, the form lies over another that a wider search found at its site. In 2, the form leaves a lasting rearrangement of the film.", "r²SCAN": 1.54, "LAK": 1.69, "HSE06": 1.55}, {"member": "In:Ga:Zn = 4:1:1, cooled at 10 K/ps", "note": "Over 30 values, with a standard error of about 0.08. In 8, the form leaves a lasting rearrangement of the film. In 3, the form relaxes to another structure in HSE06. In 6, the form lies over another that a wider search found at its site.", "r²SCAN": 1.56, "LAK": 1.69, "HSE06": 1.57}, {"member": "In:Ga:Zn = 3:2:1, cooled at 10 K/ps", "note": "Over 32 values, with a standard error of about 0.07. In 4, the form leaves a lasting rearrangement of the film. In 1, the form lies over another that a wider search found at its site.", "r²SCAN": 1.41, "LAK": 1.55, "HSE06": 1.43}, {"member": "In:Ga:Zn = 2:3:1, cooled at 10 K/ps", "note": "Over 34 values, with a standard error of about 0.06. In 9, the form leaves a lasting rearrangement of the film. In 4, the form lies over another that a wider search found at its site. In 1, the form relaxes to another structure in HSE06.", "r²SCAN": 1.38, "LAK": 1.51, "HSE06": 1.39}, {"member": "In:Ga:Zn = 1:4:1, cooled at 10 K/ps", "note": "Over 32 values, with a standard error of about 0.07. In 5, the form leaves a lasting rearrangement of the film. In 2, the form lies over another that a wider search found at its site.", "r²SCAN": 1.4, "LAK": 1.52, "HSE06": 1.41}, {"member": "In:Ga:Zn = 0:5:1, cooled at 10 K/ps", "note": "Over 33 values, with a standard error of about 0.07. In 8, the form leaves a lasting rearrangement of the film. In 4, the form lies over another that a wider search found at its site.", "r²SCAN": 1.42, "LAK": 1.53, "HSE06": 1.44}], "agreement": {"all methods": {"on_each_member's_sign": {"agree": 6, "disagree": 0}, "on_each_pair's_order": {"agree": 7, "disagree": 0, "too_close_to_tell": 8}}, "LAK against r²SCAN": {"on_each_member's_sign": {"agree": 6, "disagree": 0}, "on_each_pair's_order": {"agree": 8, "disagree": 0, "too_close_to_tell": 7}, "mean_difference": 0.13, "mean_absolute_difference_as_percent_of_the_mean_size": 9.0, "mean_absolute_difference_in_changes_between_members_as_percent_of_their_mean_size": null}, "HSE06 against r²SCAN": {"on_each_member's_sign": {"agree": 6, "disagree": 0}, "on_each_pair's_order": {"agree": 7, "disagree": 0, "too_close_to_tell": 8}, "mean_difference": 0.0133, "mean_absolute_difference_as_percent_of_the_mean_size": 0.9, "mean_absolute_difference_in_changes_between_members_as_percent_of_their_mean_size": null}}}, {"quantity": "the mean over a film of the O 1s shift of a hydroxyl's O at charge −1 (with two electrons trapped on metals), with the hole, in eV", "methods_and_checks": ["Plane-wave PAW DFT in VASP 6.6.1, with the potentials In_d, Ga_d_GW, Zn, O and H, at 450 eV, in a periodic amorphous cell of about 72 metal atoms, made self-consistent at the one k-point (¼, ¼, ¼). Each run begins with a rough one in PBEsol, which in a charged cell gives a BRMIX warning, as it starts from neutral atoms. Every run is a single point at a structure that r²SCAN relaxed in our DFT code, in a cell that a learned potential had quenched. A defect's structure is a minimum from a search about one site. It needn't be the lowest there, nor its charge the stable one. The cell has one defect for about 100 O, and a uniform background cancels any charge. Its O are matched to the perfect film's by the least movement, which also names any vacant site, and a distance from the defect is from the nearest of that site and its H. r²SCAN and LAK are meta-GGAs, and HSE06 is a screened hybrid. A shift is a core electron's binding energy, as XPS sees it, less its element's mean in the perfect cell. An initial-state shift has no hole, and is that of the depth of r²SCAN's 1s level, for the metals too. A shift with the hole comes from the cost in total energy of taking an electron from one atom's O 1s, In 3d, Ga 2p or Zn 2p shell and out of the cell, while the valence electrons relax, without spin, and the atoms and the other core electrons are held. That cost less the 1s level's depth is set against its mean over eight O, or two atoms of that metal, drawn at random from the perfect cell, and the difference is added to the initial-state shift. A defect's cell is aligned with the perfect one on the levels of the half of the atoms that lie furthest from the defect. The atoms described are any hydroxyl's O, the nearest metal to any H on metal and, where electrons are trapped, the nearby metal or pair of metals whose spheres gain most s electrons in r²SCAN. Beside an H, those must also match the metals that hold the electrons in our DFT code. If that leaves no O or no metal, the most changed one is added, which is that within 4 Å whose 1s level the defect moves most, up or down. In, Ga and Zn count as bonded to O within 2.65, 2.35 and 2.5 Å, and to H within 2.45, 2.2 and 2.25, and H to O within 1.3. An initial-state shift can have the wrong sign beside a defect: in our first 450 or so defects, r²SCAN's hole added 0.4 to 1.0 eV at a hydroxyl, and took 0.3 to 1.0 eV from a metal with trapped electrons, 0.2 ± 0.1 from a hydride's metal and 0.1 ± 0.2 from an O beside a vacancy. Beside a charged defect that was alone, with no free carriers, the shifts would be roughly 0.2 eV higher for each positive charge and lower for each negative one, which can be 100% of them, and that isn't added. The few drawn atoms leave the zero of the shifts with a hole unsure by about 0.04 eV, or 8% of a shift of 0.5 eV. In five defects' cells, a cutoff of 600 eV or four k-points moved r²SCAN's shifts by at most 0.01 eV, or 2% of their mean size. Between gases, such shifts were within about 5% of those of PySCF with all electrons, though each metal had only two or three gases. No larger cell was tried, and no second code has repeated a film. Against hydroxyls' measured O 1s shifts in eight crystalline hydroxides and oxyhydroxides, r²SCAN's were 14% (0.16 eV) off on average, mostly too small, which passes our bar of 25%. LAK's and HSE06's were 12% off. In amorphous InGaZnO₄, ZnGa₂O₄ and ZnAl₂O₄, seven separations of O 1s from a metal's line, less the same in that metal's own oxide, were 92% (0.23 eV) off in r²SCAN, which misses that bar, though the sources themselves scatter by 0.1 to 0.3 eV. The shifts of metal–metal bonds in GaSe and InSe had the right sign and were 33% too small, but are too few for a test. No shift at a vacancy or a hydride was checked. Sites with no such form, which can be most of them, give no value. Two sites that lead to one form count once, and a quantity is over those that have it in all its methods. The methods share their atoms, so they can agree on a difference that is only the sample's scatter."], "members": [{"member": "In:Ga:Zn = 5:0:1, cooled at 30 K/ps", "note": "Over 29 values, with a standard error of about 0.08. In 25, the form is shallow in r²SCAN, and may ionise in a larger cell. In 21, the form leaves a lasting rearrangement of the film. In 29, the form is of a sort that in HSE06 is almost never as stable as charge +1, except in Ga-rich films with no In. In 3, the form lies over another that a wider search found at its site. In 4, the form relaxes to another structure in HSE06.", "r²SCAN": 1.13, "LAK": 1.24, "HSE06": 1.1}, {"member": "In:Ga:Zn = 4:1:1, cooled at 10 K/ps", "note": "Over 30 values, with a standard error of about 0.10. In 15, the form is shallow in r²SCAN, and may ionise in a larger cell. In 30, the form is of a sort that in HSE06 is almost never as stable as charge +1, except in Ga-rich films with no In. In 16, the form leaves a lasting rearrangement of the film. In 4, the form lies over another that a wider search found at its site. In 3, the form relaxes to another structure in HSE06.", "r²SCAN": 1.22, "LAK": 1.33, "HSE06": 1.2}, {"member": "In:Ga:Zn = 3:2:1, cooled at 10 K/ps", "note": "Over 32 values, with a standard error of about 0.09. In 32, the form is of a sort that in HSE06 is almost never as stable as charge +1, except in Ga-rich films with no In. In 13, the form leaves a lasting rearrangement of the film. In 21, the form is shallow in r²SCAN, and may ionise in a larger cell. In 13, the form lies over another that a wider search found at its site. In 1, the form relaxes to another structure in HSE06.", "r²SCAN": 1.14, "LAK": 1.24, "HSE06": 1.12}, {"member": "In:Ga:Zn = 2:3:1, cooled at 10 K/ps", "note": "Over 34 values, with a standard error of about 0.09. In 14, the form is shallow in r²SCAN, and may ionise in a larger cell. In 7, the form lies over another that a wider search found at its site. In 34, the form is of a sort that in HSE06 is almost never as stable as charge +1, except in Ga-rich films with no In. In 14, the form leaves a lasting rearrangement of the film. In 2, the form relaxes to another structure in HSE06.", "r²SCAN": 0.91, "LAK": 1.01, "HSE06": 0.89}, {"member": "In:Ga:Zn = 1:4:1, cooled at 10 K/ps", "note": "Over 34 values, with a standard error of about 0.09. In 18, the form leaves a lasting rearrangement of the film. In 34, the form is of a sort that in HSE06 is almost never as stable as charge +1, except in Ga-rich films with no In. In 6, the form is shallow in r²SCAN, and may ionise in a larger cell. In 5, the form lies over another that a wider search found at its site. In 1, the form relaxes to another structure in HSE06.", "r²SCAN": 0.99, "LAK": 1.09, "HSE06": 0.98}, {"member": "In:Ga:Zn = 0:5:1, cooled at 10 K/ps", "note": "Over 36 values, with a standard error of about 0.08. In 20, the form leaves a lasting rearrangement of the film. In 36, the form is of a sort that in HSE06 is almost never as stable as charge +1, except in Ga-rich films with no In. In 5, the form lies over another that a wider search found at its site. In 1, the form is shallow in r²SCAN, and may ionise in a larger cell. In 1, the form relaxes to another structure in HSE06.", "r²SCAN": 0.78, "LAK": 0.89, "HSE06": 0.78}], "agreement": {"margin": 0.14, "all methods": {"on_each_member's_sign": {"agree": 6, "disagree": 0}, "on_each_pair's_order": {"agree": 8, "disagree": 0, "too_close_to_tell": 7}}, "LAK against r²SCAN": {"on_each_member's_sign": {"agree": 6, "disagree": 0}, "on_each_pair's_order": {"agree": 9, "disagree": 0, "too_close_to_tell": 6}, "mean_difference": 0.105, "mean_absolute_difference_as_percent_of_the_mean_size": 10.2, "mean_absolute_difference_in_changes_between_members_as_percent_of_their_mean_size": 3.0}, "HSE06 against r²SCAN": {"on_each_member's_sign": {"agree": 6, "disagree": 0}, "on_each_pair's_order": {"agree": 8, "disagree": 0, "too_close_to_tell": 7}, "mean_difference": -0.0167, "mean_absolute_difference_as_percent_of_the_mean_size": 1.6, "mean_absolute_difference_in_changes_between_members_as_percent_of_their_mean_size": 5.9}}}, {"quantity": "the mean over a film of the O 1s shift of the most changed O within 4 Å at charge −1, with the hole, in eV", "methods_and_checks": ["Plane-wave PAW DFT in VASP 6.6.1, with the potentials In_d, Ga_d_GW, Zn, O and H, at 450 eV, in a periodic amorphous cell of about 72 metal atoms, made self-consistent at the one k-point (¼, ¼, ¼). Each run begins with a rough one in PBEsol, which in a charged cell gives a BRMIX warning, as it starts from neutral atoms. Every run is a single point at a structure that r²SCAN relaxed in our DFT code, in a cell that a learned potential had quenched. A defect's structure is a minimum from a search about one site. It needn't be the lowest there, nor its charge the stable one. The cell has one defect for about 100 O, and a uniform background cancels any charge. Its O are matched to the perfect film's by the least movement, which also names any vacant site, and a distance from the defect is from the nearest of that site and its H. r²SCAN and LAK are meta-GGAs, and HSE06 is a screened hybrid. A shift is a core electron's binding energy, as XPS sees it, less its element's mean in the perfect cell. An initial-state shift has no hole, and is that of the depth of r²SCAN's 1s level, for the metals too. A shift with the hole comes from the cost in total energy of taking an electron from one atom's O 1s, In 3d, Ga 2p or Zn 2p shell and out of the cell, while the valence electrons relax, without spin, and the atoms and the other core electrons are held. That cost less the 1s level's depth is set against its mean over eight O, or two atoms of that metal, drawn at random from the perfect cell, and the difference is added to the initial-state shift. A defect's cell is aligned with the perfect one on the levels of the half of the atoms that lie furthest from the defect. The atoms described are any hydroxyl's O, the nearest metal to any H on metal and, where electrons are trapped, the nearby metal or pair of metals whose spheres gain most s electrons in r²SCAN. Beside an H, those must also match the metals that hold the electrons in our DFT code. If that leaves no O or no metal, the most changed one is added, which is that within 4 Å whose 1s level the defect moves most, up or down. In, Ga and Zn count as bonded to O within 2.65, 2.35 and 2.5 Å, and to H within 2.45, 2.2 and 2.25, and H to O within 1.3. An initial-state shift can have the wrong sign beside a defect: in our first 450 or so defects, r²SCAN's hole added 0.4 to 1.0 eV at a hydroxyl, and took 0.3 to 1.0 eV from a metal with trapped electrons, 0.2 ± 0.1 from a hydride's metal and 0.1 ± 0.2 from an O beside a vacancy. Beside a charged defect that was alone, with no free carriers, the shifts would be roughly 0.2 eV higher for each positive charge and lower for each negative one, which can be 100% of them, and that isn't added. The few drawn atoms leave the zero of the shifts with a hole unsure by about 0.04 eV, or 8% of a shift of 0.5 eV. In five defects' cells, a cutoff of 600 eV or four k-points moved r²SCAN's shifts by at most 0.01 eV, or 2% of their mean size. Between gases, such shifts were within about 5% of those of PySCF with all electrons, though each metal had only two or three gases. No larger cell was tried, and no second code has repeated a film. Against hydroxyls' measured O 1s shifts in eight crystalline hydroxides and oxyhydroxides, r²SCAN's were 14% (0.16 eV) off on average, mostly too small, which passes our bar of 25%. LAK's and HSE06's were 12% off. In amorphous InGaZnO₄, ZnGa₂O₄ and ZnAl₂O₄, seven separations of O 1s from a metal's line, less the same in that metal's own oxide, were 92% (0.23 eV) off in r²SCAN, which misses that bar, though the sources themselves scatter by 0.1 to 0.3 eV. The shifts of metal–metal bonds in GaSe and InSe had the right sign and were 33% too small, but are too few for a test. No shift at a vacancy or a hydride was checked. Sites with no such form, which can be most of them, give no value. Two sites that lead to one form count once, and a quantity is over those that have it in all its methods. The methods share their atoms, so they can agree on a difference that is only the sample's scatter."], "members": [{"member": "In:Ga:Zn = 5:0:1, cooled at 30 K/ps", "note": "Over 30 values, with a standard error of about 0.06. In 30, the form is of a sort that usually isn't the lowest at this charge. In 11, the form leaves a lasting rearrangement of the film. In 3, the form lies over another that a wider search found at its site. In 2, the form relaxes to another structure in HSE06.", "LAK": -0.29, "HSE06": -0.3}, {"member": "In:Ga:Zn = 4:1:1, cooled at 10 K/ps", "note": "Over 28 values, with a standard error of about 0.08. In 28, the form is of a sort that usually isn't the lowest at this charge. In 2, the form relaxes to another structure in HSE06. In 9, the form leaves a lasting rearrangement of the film.", "r²SCAN": -0.3}, {"member": "In:Ga:Zn = 3:2:1, cooled at 10 K/ps", "note": "Over 32 values, with a standard error of about 0.07. In 1, the form lies over another that a wider search found at its site. In 32, the form is of a sort that usually isn't the lowest at this charge. In 9, the form leaves a lasting rearrangement of the film. In 1, the form relaxes to another structure in HSE06.", "LAK": -0.24}, {"member": "In:Ga:Zn = 2:3:1, cooled at 10 K/ps", "note": "Over 32 values, with a standard error of about 0.07. In 32, the form is of a sort that usually isn't the lowest at this charge. In 15, the form leaves a lasting rearrangement of the film. In 2, the form relaxes to another structure in HSE06. In 1, the form lies over another that a wider search found at its site.", "r²SCAN": -0.33, "LAK": -0.33, "HSE06": -0.34}, {"member": "In:Ga:Zn = 1:4:1, cooled at 10 K/ps", "note": "Over 32 values, with a standard error of about 0.07. In 32, the form is of a sort that usually isn't the lowest at this charge. In 11, the form leaves a lasting rearrangement of the film. In 1, the form lies over another that a wider search found at its site.", "r²SCAN": -0.41, "LAK": -0.43, "HSE06": -0.43}, {"member": "In:Ga:Zn = 0:5:1, cooled at 10 K/ps", "note": "Over 32 values, with a standard error of about 0.09. In 32, the form is of a sort that usually isn't the lowest at this charge. In 11, the form leaves a lasting rearrangement of the film.", "r²SCAN": -0.48, "LAK": -0.49, "HSE06": -0.5}]}, {"quantity": "the mean over a film of the Zn 2p shift of the most changed metal within 4 Å at charge +1, with the hole, in eV", "methods_and_checks": ["Plane-wave PAW DFT in VASP 6.6.1, with the potentials In_d, Ga_d_GW, Zn, O and H, at 450 eV, in a periodic amorphous cell of about 72 metal atoms, made self-consistent at the one k-point (¼, ¼, ¼). Each run begins with a rough one in PBEsol, which in a charged cell gives a BRMIX warning, as it starts from neutral atoms. Every run is a single point at a structure that r²SCAN relaxed in our DFT code, in a cell that a learned potential had quenched. A defect's structure is a minimum from a search about one site. It needn't be the lowest there, nor its charge the stable one. The cell has one defect for about 100 O, and a uniform background cancels any charge. Its O are matched to the perfect film's by the least movement, which also names any vacant site, and a distance from the defect is from the nearest of that site and its H. r²SCAN and LAK are meta-GGAs, and HSE06 is a screened hybrid. A shift is a core electron's binding energy, as XPS sees it, less its element's mean in the perfect cell. An initial-state shift has no hole, and is that of the depth of r²SCAN's 1s level, for the metals too. A shift with the hole comes from the cost in total energy of taking an electron from one atom's O 1s, In 3d, Ga 2p or Zn 2p shell and out of the cell, while the valence electrons relax, without spin, and the atoms and the other core electrons are held. That cost less the 1s level's depth is set against its mean over eight O, or two atoms of that metal, drawn at random from the perfect cell, and the difference is added to the initial-state shift. A defect's cell is aligned with the perfect one on the levels of the half of the atoms that lie furthest from the defect. The atoms described are any hydroxyl's O, the nearest metal to any H on metal and, where electrons are trapped, the nearby metal or pair of metals whose spheres gain most s electrons in r²SCAN. Beside an H, those must also match the metals that hold the electrons in our DFT code. If that leaves no O or no metal, the most changed one is added, which is that within 4 Å whose 1s level the defect moves most, up or down. In, Ga and Zn count as bonded to O within 2.65, 2.35 and 2.5 Å, and to H within 2.45, 2.2 and 2.25, and H to O within 1.3. An initial-state shift can have the wrong sign beside a defect: in our first 450 or so defects, r²SCAN's hole added 0.4 to 1.0 eV at a hydroxyl, and took 0.3 to 1.0 eV from a metal with trapped electrons, 0.2 ± 0.1 from a hydride's metal and 0.1 ± 0.2 from an O beside a vacancy. Beside a charged defect that was alone, with no free carriers, the shifts would be roughly 0.2 eV higher for each positive charge and lower for each negative one, which can be 100% of them, and that isn't added. The few drawn atoms leave the zero of the shifts with a hole unsure by about 0.04 eV, or 8% of a shift of 0.5 eV. In five defects' cells, a cutoff of 600 eV or four k-points moved r²SCAN's shifts by at most 0.01 eV, or 2% of their mean size. Between gases, such shifts were within about 5% of those of PySCF with all electrons, though each metal had only two or three gases. No larger cell was tried, and no second code has repeated a film. Against hydroxyls' measured O 1s shifts in eight crystalline hydroxides and oxyhydroxides, r²SCAN's were 14% (0.16 eV) off on average, mostly too small, which passes our bar of 25%. LAK's and HSE06's were 12% off. In amorphous InGaZnO₄, ZnGa₂O₄ and ZnAl₂O₄, seven separations of O 1s from a metal's line, less the same in that metal's own oxide, were 92% (0.23 eV) off in r²SCAN, which misses that bar, though the sources themselves scatter by 0.1 to 0.3 eV. The shifts of metal–metal bonds in GaSe and InSe had the right sign and were 33% too small, but are too few for a test. No shift at a vacancy or a hydride was checked. Sites with no such form, which can be most of them, give no value. Two sites that lead to one form count once, and a quantity is over those that have it in all its methods. The methods share their atoms, so they can agree on a difference that is only the sample's scatter."], "members": [{"member": "In:Ga:Zn = 5:0:1, cooled at 30 K/ps", "note": "Over 7 values, with a standard error of about 0.14. In 2, the form lies over another that a wider search found at its site. In 1, the form leaves a lasting rearrangement of the film.", "r²SCAN": 0.18}, {"member": "In:Ga:Zn = 4:1:1, cooled at 10 K/ps", "note": "Over 4 values, with a standard error of about 0.21. In 1, the form leaves a lasting rearrangement of the film. In 2, the form lies over another that a wider search found at its site.", "r²SCAN": -0.01, "LAK": -0.04, "HSE06": -0.01}, {"member": "In:Ga:Zn = 3:2:1, cooled at 10 K/ps", "note": "Over 4 values, with a standard error of about 0.10. In 1, the form leaves a lasting rearrangement of the film.", "r²SCAN": 0.37, "LAK": 0.38, "HSE06": 0.39}, {"member": "In:Ga:Zn = 1:4:1, cooled at 10 K/ps", "note": "Over 5 values, with a standard error of about 0.23. In 2, the form leaves a lasting rearrangement of the film.", "r²SCAN": 0.38, "LAK": 0.39, "HSE06": 0.4}, {"member": "In:Ga:Zn = 0:5:1, cooled at 10 K/ps", "note": "Over 11 values, with a standard error of about 0.16. In 4, the form leaves a lasting rearrangement of the film.", "HSE06": 0.24}]}, {"quantity": "the mean over a film of the Zn 2p shift of the nearest metal to an H on metal at charge −1, with the hole, in eV", "methods_and_checks": ["Plane-wave PAW DFT in VASP 6.6.1, with the potentials In_d, Ga_d_GW, Zn, O and H, at 450 eV, in a periodic amorphous cell of about 72 metal atoms, made self-consistent at the one k-point (¼, ¼, ¼). Each run begins with a rough one in PBEsol, which in a charged cell gives a BRMIX warning, as it starts from neutral atoms. Every run is a single point at a structure that r²SCAN relaxed in our DFT code, in a cell that a learned potential had quenched. A defect's structure is a minimum from a search about one site. It needn't be the lowest there, nor its charge the stable one. The cell has one defect for about 100 O, and a uniform background cancels any charge. Its O are matched to the perfect film's by the least movement, which also names any vacant site, and a distance from the defect is from the nearest of that site and its H. r²SCAN and LAK are meta-GGAs, and HSE06 is a screened hybrid. A shift is a core electron's binding energy, as XPS sees it, less its element's mean in the perfect cell. An initial-state shift has no hole, and is that of the depth of r²SCAN's 1s level, for the metals too. A shift with the hole comes from the cost in total energy of taking an electron from one atom's O 1s, In 3d, Ga 2p or Zn 2p shell and out of the cell, while the valence electrons relax, without spin, and the atoms and the other core electrons are held. That cost less the 1s level's depth is set against its mean over eight O, or two atoms of that metal, drawn at random from the perfect cell, and the difference is added to the initial-state shift. A defect's cell is aligned with the perfect one on the levels of the half of the atoms that lie furthest from the defect. The atoms described are any hydroxyl's O, the nearest metal to any H on metal and, where electrons are trapped, the nearby metal or pair of metals whose spheres gain most s electrons in r²SCAN. Beside an H, those must also match the metals that hold the electrons in our DFT code. If that leaves no O or no metal, the most changed one is added, which is that within 4 Å whose 1s level the defect moves most, up or down. In, Ga and Zn count as bonded to O within 2.65, 2.35 and 2.5 Å, and to H within 2.45, 2.2 and 2.25, and H to O within 1.3. An initial-state shift can have the wrong sign beside a defect: in our first 450 or so defects, r²SCAN's hole added 0.4 to 1.0 eV at a hydroxyl, and took 0.3 to 1.0 eV from a metal with trapped electrons, 0.2 ± 0.1 from a hydride's metal and 0.1 ± 0.2 from an O beside a vacancy. Beside a charged defect that was alone, with no free carriers, the shifts would be roughly 0.2 eV higher for each positive charge and lower for each negative one, which can be 100% of them, and that isn't added. The few drawn atoms leave the zero of the shifts with a hole unsure by about 0.04 eV, or 8% of a shift of 0.5 eV. In five defects' cells, a cutoff of 600 eV or four k-points moved r²SCAN's shifts by at most 0.01 eV, or 2% of their mean size. Between gases, such shifts were within about 5% of those of PySCF with all electrons, though each metal had only two or three gases. No larger cell was tried, and no second code has repeated a film. Against hydroxyls' measured O 1s shifts in eight crystalline hydroxides and oxyhydroxides, r²SCAN's were 14% (0.16 eV) off on average, mostly too small, which passes our bar of 25%. LAK's and HSE06's were 12% off. In amorphous InGaZnO₄, ZnGa₂O₄ and ZnAl₂O₄, seven separations of O 1s from a metal's line, less the same in that metal's own oxide, were 92% (0.23 eV) off in r²SCAN, which misses that bar, though the sources themselves scatter by 0.1 to 0.3 eV. The shifts of metal–metal bonds in GaSe and InSe had the right sign and were 33% too small, but are too few for a test. No shift at a vacancy or a hydride was checked. Sites with no such form, which can be most of them, give no value. Two sites that lead to one form count once, and a quantity is over those that have it in all its methods. The methods share their atoms, so they can agree on a difference that is only the sample's scatter."], "members": [{"member": "In:Ga:Zn = 5:0:1, cooled at 30 K/ps", "note": "Over 5 values, with a standard error of about 0.07. In 5, the form is of a sort that usually isn't the lowest at this charge. In 1, the form leaves a lasting rearrangement of the film.", "r²SCAN": -0.07, "HSE06": -0.1}, {"member": "In:Ga:Zn = 4:1:1, cooled at 10 K/ps", "note": "Over 10 values, with a standard error of about 0.06. In 10, the form is of a sort that usually isn't the lowest at this charge. In 4, the form leaves a lasting rearrangement of the film.", "r²SCAN": 0.03, "LAK": -0.01, "HSE06": 0.01}, {"member": "In:Ga:Zn = 3:2:1, cooled at 10 K/ps", "note": "Over 7 values, with a standard error of about 0.08. In 1, the form lies over another that a wider search found at its site. In 7, the form is of a sort that usually isn't the lowest at this charge. In 2, the form leaves a lasting rearrangement of the film."}, {"member": "In:Ga:Zn = 2:3:1, cooled at 10 K/ps", "note": "Over 6 values, with a standard error of about 0.16. In 6, the form is of a sort that usually isn't the lowest at this charge. In 2, the form leaves a lasting rearrangement of the film.", "r²SCAN": 0.01, "LAK": -0.03, "HSE06": -0.02}, {"member": "In:Ga:Zn = 1:4:1, cooled at 10 K/ps", "note": "Over 5 values, with a standard error of about 0.15. In 5, the form is of a sort that usually isn't the lowest at this charge. In 1, the form leaves a lasting rearrangement of the film.", "r²SCAN": 0.03, "LAK": 0.0, "HSE06": 0.0}, {"member": "In:Ga:Zn = 0:5:1, cooled at 10 K/ps", "note": "Over 6 values, with a standard error of about 0.13. In 1, the form leaves a lasting rearrangement of the film. In 6, the form is of a sort that usually isn't the lowest at this charge.", "r²SCAN": 0.03, "LAK": 0.01, "HSE06": 0.03}]}, {"quantity": "the mean over a film of the change from the perfect film in the mean initial-state shift of the O other than a hydroxyl's within 4 Å of the defect at charge +1, in eV", "methods_and_checks": ["Plane-wave PAW DFT in VASP 6.6.1, with the potentials In_d, Ga_d_GW, Zn, O and H, at 450 eV, in a periodic amorphous cell of about 72 metal atoms, made self-consistent at the one k-point (¼, ¼, ¼). Each run begins with a rough one in PBEsol, which in a charged cell gives a BRMIX warning, as it starts from neutral atoms. Every run is a single point at a structure that r²SCAN relaxed in our DFT code, in a cell that a learned potential had quenched. A defect's structure is a minimum from a search about one site. It needn't be the lowest there, nor its charge the stable one. The cell has one defect for about 100 O, and a uniform background cancels any charge. Its O are matched to the perfect film's by the least movement, which also names any vacant site, and a distance from the defect is from the nearest of that site and its H. r²SCAN and LAK are meta-GGAs, and HSE06 is a screened hybrid. A shift is a core electron's binding energy, as XPS sees it, less its element's mean in the perfect cell. An initial-state shift has no hole, and is that of the depth of r²SCAN's 1s level, for the metals too. A shift with the hole comes from the cost in total energy of taking an electron from one atom's O 1s, In 3d, Ga 2p or Zn 2p shell and out of the cell, while the valence electrons relax, without spin, and the atoms and the other core electrons are held. That cost less the 1s level's depth is set against its mean over eight O, or two atoms of that metal, drawn at random from the perfect cell, and the difference is added to the initial-state shift. A defect's cell is aligned with the perfect one on the levels of the half of the atoms that lie furthest from the defect. The atoms described are any hydroxyl's O, the nearest metal to any H on metal and, where electrons are trapped, the nearby metal or pair of metals whose spheres gain most s electrons in r²SCAN. Beside an H, those must also match the metals that hold the electrons in our DFT code. If that leaves no O or no metal, the most changed one is added, which is that within 4 Å whose 1s level the defect moves most, up or down. In, Ga and Zn count as bonded to O within 2.65, 2.35 and 2.5 Å, and to H within 2.45, 2.2 and 2.25, and H to O within 1.3. An initial-state shift can have the wrong sign beside a defect: in our first 450 or so defects, r²SCAN's hole added 0.4 to 1.0 eV at a hydroxyl, and took 0.3 to 1.0 eV from a metal with trapped electrons, 0.2 ± 0.1 from a hydride's metal and 0.1 ± 0.2 from an O beside a vacancy. Beside a charged defect that was alone, with no free carriers, the shifts would be roughly 0.2 eV higher for each positive charge and lower for each negative one, which can be 100% of them, and that isn't added. The few drawn atoms leave the zero of the shifts with a hole unsure by about 0.04 eV, or 8% of a shift of 0.5 eV. In five defects' cells, a cutoff of 600 eV or four k-points moved r²SCAN's shifts by at most 0.01 eV, or 2% of their mean size. Between gases, such shifts were within about 5% of those of PySCF with all electrons, though each metal had only two or three gases. No larger cell was tried, and no second code has repeated a film. Against hydroxyls' measured O 1s shifts in eight crystalline hydroxides and oxyhydroxides, r²SCAN's were 14% (0.16 eV) off on average, mostly too small, which passes our bar of 25%. LAK's and HSE06's were 12% off. In amorphous InGaZnO₄, ZnGa₂O₄ and ZnAl₂O₄, seven separations of O 1s from a metal's line, less the same in that metal's own oxide, were 92% (0.23 eV) off in r²SCAN, which misses that bar, though the sources themselves scatter by 0.1 to 0.3 eV. The shifts of metal–metal bonds in GaSe and InSe had the right sign and were 33% too small, but are too few for a test. No shift at a vacancy or a hydride was checked. Sites with no such form, which can be most of them, give no value. Two sites that lead to one form count once, and a quantity is over those that have it in all its methods. The methods share their atoms, so they can agree on a difference that is only the sample's scatter."], "members": [{"member": "In:Ga:Zn = 5:0:1, cooled at 30 K/ps", "note": "Over 28 values, with a standard error of about 0.01. In 3, the form lies over another that a wider search found at its site. In 2, the form leaves a lasting rearrangement of the film.", "r²SCAN": 0.07}, {"member": "In:Ga:Zn = 4:1:1, cooled at 10 K/ps", "note": "Over 30 values, with a standard error of about 0.01. In 8, the form leaves a lasting rearrangement of the film. In 3, the form relaxes to another structure in HSE06. In 6, the form lies over another that a wider search found at its site.", "r²SCAN": 0.09}, {"member": "In:Ga:Zn = 3:2:1, cooled at 10 K/ps", "note": "Over 32 values, with a standard error of about 0.01. In 4, the form leaves a lasting rearrangement of the film. In 1, the form lies over another that a wider search found at its site."}, {"member": "In:Ga:Zn = 2:3:1, cooled at 10 K/ps", "note": "Over 34 values, with a standard error of about 0.01. In 9, the form leaves a lasting rearrangement of the film. In 4, the form lies over another that a wider search found at its site. In 1, the form relaxes to another structure in HSE06.", "r²SCAN": 0.1}, {"member": "In:Ga:Zn = 1:4:1, cooled at 10 K/ps", "note": "Over 32 values, with a standard error of about 0.01. In 5, the form leaves a lasting rearrangement of the film. In 2, the form lies over another that a wider search found at its site.", "r²SCAN": 0.14}, {"member": "In:Ga:Zn = 0:5:1, cooled at 10 K/ps", "note": "Over 33 values, with a standard error of about 0.02. In 8, the form leaves a lasting rearrangement of the film. In 4, the form lies over another that a wider search found at its site."}]}, {"quantity": "the mean over a film of the change from the perfect film in the mean initial-state shift of the O other than a hydroxyl's within 4 Å of the defect at charge −1 (with two electrons trapped on metals), in eV", "methods_and_checks": ["Plane-wave PAW DFT in VASP 6.6.1, with the potentials In_d, Ga_d_GW, Zn, O and H, at 450 eV, in a periodic amorphous cell of about 72 metal atoms, made self-consistent at the one k-point (¼, ¼, ¼). Each run begins with a rough one in PBEsol, which in a charged cell gives a BRMIX warning, as it starts from neutral atoms. Every run is a single point at a structure that r²SCAN relaxed in our DFT code, in a cell that a learned potential had quenched. A defect's structure is a minimum from a search about one site. It needn't be the lowest there, nor its charge the stable one. The cell has one defect for about 100 O, and a uniform background cancels any charge. Its O are matched to the perfect film's by the least movement, which also names any vacant site, and a distance from the defect is from the nearest of that site and its H. r²SCAN and LAK are meta-GGAs, and HSE06 is a screened hybrid. A shift is a core electron's binding energy, as XPS sees it, less its element's mean in the perfect cell. An initial-state shift has no hole, and is that of the depth of r²SCAN's 1s level, for the metals too. A shift with the hole comes from the cost in total energy of taking an electron from one atom's O 1s, In 3d, Ga 2p or Zn 2p shell and out of the cell, while the valence electrons relax, without spin, and the atoms and the other core electrons are held. That cost less the 1s level's depth is set against its mean over eight O, or two atoms of that metal, drawn at random from the perfect cell, and the difference is added to the initial-state shift. A defect's cell is aligned with the perfect one on the levels of the half of the atoms that lie furthest from the defect. The atoms described are any hydroxyl's O, the nearest metal to any H on metal and, where electrons are trapped, the nearby metal or pair of metals whose spheres gain most s electrons in r²SCAN. Beside an H, those must also match the metals that hold the electrons in our DFT code. If that leaves no O or no metal, the most changed one is added, which is that within 4 Å whose 1s level the defect moves most, up or down. In, Ga and Zn count as bonded to O within 2.65, 2.35 and 2.5 Å, and to H within 2.45, 2.2 and 2.25, and H to O within 1.3. An initial-state shift can have the wrong sign beside a defect: in our first 450 or so defects, r²SCAN's hole added 0.4 to 1.0 eV at a hydroxyl, and took 0.3 to 1.0 eV from a metal with trapped electrons, 0.2 ± 0.1 from a hydride's metal and 0.1 ± 0.2 from an O beside a vacancy. Beside a charged defect that was alone, with no free carriers, the shifts would be roughly 0.2 eV higher for each positive charge and lower for each negative one, which can be 100% of them, and that isn't added. The few drawn atoms leave the zero of the shifts with a hole unsure by about 0.04 eV, or 8% of a shift of 0.5 eV. In five defects' cells, a cutoff of 600 eV or four k-points moved r²SCAN's shifts by at most 0.01 eV, or 2% of their mean size. Between gases, such shifts were within about 5% of those of PySCF with all electrons, though each metal had only two or three gases. No larger cell was tried, and no second code has repeated a film. Against hydroxyls' measured O 1s shifts in eight crystalline hydroxides and oxyhydroxides, r²SCAN's were 14% (0.16 eV) off on average, mostly too small, which passes our bar of 25%. LAK's and HSE06's were 12% off. In amorphous InGaZnO₄, ZnGa₂O₄ and ZnAl₂O₄, seven separations of O 1s from a metal's line, less the same in that metal's own oxide, were 92% (0.23 eV) off in r²SCAN, which misses that bar, though the sources themselves scatter by 0.1 to 0.3 eV. The shifts of metal–metal bonds in GaSe and InSe had the right sign and were 33% too small, but are too few for a test. No shift at a vacancy or a hydride was checked. Sites with no such form, which can be most of them, give no value. Two sites that lead to one form count once, and a quantity is over those that have it in all its methods. The methods share their atoms, so they can agree on a difference that is only the sample's scatter."], "members": [{"member": "In:Ga:Zn = 5:0:1, cooled at 30 K/ps", "note": "Over 29 values, with a standard error of about 0.02. In 25, the form is shallow in r²SCAN, and may ionise in a larger cell. In 21, the form leaves a lasting rearrangement of the film. In 29, the form is of a sort that in HSE06 is almost never as stable as charge +1, except in Ga-rich films with no In. In 3, the form lies over another that a wider search found at its site. In 4, the form relaxes to another structure in HSE06.", "r²SCAN": -0.03}, {"member": "In:Ga:Zn = 4:1:1, cooled at 10 K/ps", "note": "Over 30 values, with a standard error of about 0.02. In 15, the form is shallow in r²SCAN, and may ionise in a larger cell. In 30, the form is of a sort that in HSE06 is almost never as stable as charge +1, except in Ga-rich films with no In. In 16, the form leaves a lasting rearrangement of the film. In 4, the form lies over another that a wider search found at its site. In 3, the form relaxes to another structure in HSE06.", "r²SCAN": -0.02}, {"member": "In:Ga:Zn = 3:2:1, cooled at 10 K/ps", "note": "Over 32 values, with a standard error of about 0.02. In 32, the form is of a sort that in HSE06 is almost never as stable as charge +1, except in Ga-rich films with no In. In 13, the form leaves a lasting rearrangement of the film. In 21, the form is shallow in r²SCAN, and may ionise in a larger cell. In 13, the form lies over another that a wider search found at its site. In 1, the form relaxes to another structure in HSE06.", "r²SCAN": -0.06}, {"member": "In:Ga:Zn = 2:3:1, cooled at 10 K/ps", "note": "Over 34 values, with a standard error of about 0.02. In 14, the form is shallow in r²SCAN, and may ionise in a larger cell. In 7, the form lies over another that a wider search found at its site. In 34, the form is of a sort that in HSE06 is almost never as stable as charge +1, except in Ga-rich films with no In. In 14, the form leaves a lasting rearrangement of the film. In 2, the form relaxes to another structure in HSE06.", "r²SCAN": -0.07}, {"member": "In:Ga:Zn = 1:4:1, cooled at 10 K/ps", "note": "Over 34 values, with a standard error of about 0.02. In 18, the form leaves a lasting rearrangement of the film. In 34, the form is of a sort that in HSE06 is almost never as stable as charge +1, except in Ga-rich films with no In. In 6, the form is shallow in r²SCAN, and may ionise in a larger cell. In 5, the form lies over another that a wider search found at its site. In 1, the form relaxes to another structure in HSE06.", "r²SCAN": -0.09}, {"member": "In:Ga:Zn = 0:5:1, cooled at 10 K/ps", "note": "Over 36 values, with a standard error of about 0.02. In 20, the form leaves a lasting rearrangement of the film. In 36, the form is of a sort that in HSE06 is almost never as stable as charge +1, except in Ga-rich films with no In. In 5, the form lies over another that a wider search found at its site. In 1, the form is shallow in r²SCAN, and may ionise in a larger cell. In 1, the form relaxes to another structure in HSE06.", "r²SCAN": -0.07}]}, {"quantity": "the mean over a film of the change from the perfect film in the mean initial-state shift of the O within 4 Å of the defect at charge −1, in eV", "methods_and_checks": ["Plane-wave PAW DFT in VASP 6.6.1, with the potentials In_d, Ga_d_GW, Zn, O and H, at 450 eV, in a periodic amorphous cell of about 72 metal atoms, made self-consistent at the one k-point (¼, ¼, ¼). Each run begins with a rough one in PBEsol, which in a charged cell gives a BRMIX warning, as it starts from neutral atoms. Every run is a single point at a structure that r²SCAN relaxed in our DFT code, in a cell that a learned potential had quenched. A defect's structure is a minimum from a search about one site. It needn't be the lowest there, nor its charge the stable one. The cell has one defect for about 100 O, and a uniform background cancels any charge. Its O are matched to the perfect film's by the least movement, which also names any vacant site, and a distance from the defect is from the nearest of that site and its H. r²SCAN and LAK are meta-GGAs, and HSE06 is a screened hybrid. A shift is a core electron's binding energy, as XPS sees it, less its element's mean in the perfect cell. An initial-state shift has no hole, and is that of the depth of r²SCAN's 1s level, for the metals too. A shift with the hole comes from the cost in total energy of taking an electron from one atom's O 1s, In 3d, Ga 2p or Zn 2p shell and out of the cell, while the valence electrons relax, without spin, and the atoms and the other core electrons are held. That cost less the 1s level's depth is set against its mean over eight O, or two atoms of that metal, drawn at random from the perfect cell, and the difference is added to the initial-state shift. A defect's cell is aligned with the perfect one on the levels of the half of the atoms that lie furthest from the defect. The atoms described are any hydroxyl's O, the nearest metal to any H on metal and, where electrons are trapped, the nearby metal or pair of metals whose spheres gain most s electrons in r²SCAN. Beside an H, those must also match the metals that hold the electrons in our DFT code. If that leaves no O or no metal, the most changed one is added, which is that within 4 Å whose 1s level the defect moves most, up or down. In, Ga and Zn count as bonded to O within 2.65, 2.35 and 2.5 Å, and to H within 2.45, 2.2 and 2.25, and H to O within 1.3. An initial-state shift can have the wrong sign beside a defect: in our first 450 or so defects, r²SCAN's hole added 0.4 to 1.0 eV at a hydroxyl, and took 0.3 to 1.0 eV from a metal with trapped electrons, 0.2 ± 0.1 from a hydride's metal and 0.1 ± 0.2 from an O beside a vacancy. Beside a charged defect that was alone, with no free carriers, the shifts would be roughly 0.2 eV higher for each positive charge and lower for each negative one, which can be 100% of them, and that isn't added. The few drawn atoms leave the zero of the shifts with a hole unsure by about 0.04 eV, or 8% of a shift of 0.5 eV. In five defects' cells, a cutoff of 600 eV or four k-points moved r²SCAN's shifts by at most 0.01 eV, or 2% of their mean size. Between gases, such shifts were within about 5% of those of PySCF with all electrons, though each metal had only two or three gases. No larger cell was tried, and no second code has repeated a film. Against hydroxyls' measured O 1s shifts in eight crystalline hydroxides and oxyhydroxides, r²SCAN's were 14% (0.16 eV) off on average, mostly too small, which passes our bar of 25%. LAK's and HSE06's were 12% off. In amorphous InGaZnO₄, ZnGa₂O₄ and ZnAl₂O₄, seven separations of O 1s from a metal's line, less the same in that metal's own oxide, were 92% (0.23 eV) off in r²SCAN, which misses that bar, though the sources themselves scatter by 0.1 to 0.3 eV. The shifts of metal–metal bonds in GaSe and InSe had the right sign and were 33% too small, but are too few for a test. No shift at a vacancy or a hydride was checked. Sites with no such form, which can be most of them, give no value. Two sites that lead to one form count once, and a quantity is over those that have it in all its methods. The methods share their atoms, so they can agree on a difference that is only the sample's scatter."], "members": [{"member": "In:Ga:Zn = 5:0:1, cooled at 30 K/ps", "note": "Over 30 values, with a standard error of about 0.02. In 30, the form is of a sort that usually isn't the lowest at this charge. In 11, the form leaves a lasting rearrangement of the film. In 3, the form lies over another that a wider search found at its site. In 2, the form relaxes to another structure in HSE06.", "r²SCAN": -0.08}, {"member": "In:Ga:Zn = 4:1:1, cooled at 10 K/ps", "note": "Over 28 values, with a standard error of about 0.02. In 28, the form is of a sort that usually isn't the lowest at this charge. In 2, the form relaxes to another structure in HSE06. In 9, the form leaves a lasting rearrangement of the film.", "r²SCAN": -0.06}, {"member": "In:Ga:Zn = 3:2:1, cooled at 10 K/ps", "note": "Over 32 values, with a standard error of about 0.01. In 1, the form lies over another that a wider search found at its site. In 32, the form is of a sort that usually isn't the lowest at this charge. In 9, the form leaves a lasting rearrangement of the film. In 1, the form relaxes to another structure in HSE06.", "r²SCAN": -0.1}, {"member": "In:Ga:Zn = 2:3:1, cooled at 10 K/ps", "note": "Over 32 values, with a standard error of about 0.02. In 32, the form is of a sort that usually isn't the lowest at this charge. In 15, the form leaves a lasting rearrangement of the film. In 2, the form relaxes to another structure in HSE06. In 1, the form lies over another that a wider search found at its site.", "r²SCAN": -0.09}, {"member": "In:Ga:Zn = 1:4:1, cooled at 10 K/ps", "note": "Over 32 values, with a standard error of about 0.01. In 32, the form is of a sort that usually isn't the lowest at this charge. In 11, the form leaves a lasting rearrangement of the film. In 1, the form lies over another that a wider search found at its site.", "r²SCAN": -0.14}, {"member": "In:Ga:Zn = 0:5:1, cooled at 10 K/ps", "note": "Over 32 values, with a standard error of about 0.02. In 32, the form is of a sort that usually isn't the lowest at this charge. In 11, the form leaves a lasting rearrangement of the film.", "r²SCAN": -0.13}]}, {"quantity": "the mean over a film of the change from the perfect film in the number of the cell's O other than a hydroxyl's with an initial-state shift of over +0.8 eV at charge +1", "methods_and_checks": ["Plane-wave PAW DFT in VASP 6.6.1, with the potentials In_d, Ga_d_GW, Zn, O and H, at 450 eV, in a periodic amorphous cell of about 72 metal atoms, made self-consistent at the one k-point (¼, ¼, ¼). Each run begins with a rough one in PBEsol, which in a charged cell gives a BRMIX warning, as it starts from neutral atoms. Every run is a single point at a structure that r²SCAN relaxed in our DFT code, in a cell that a learned potential had quenched. A defect's structure is a minimum from a search about one site. It needn't be the lowest there, nor its charge the stable one. The cell has one defect for about 100 O, and a uniform background cancels any charge. Its O are matched to the perfect film's by the least movement, which also names any vacant site, and a distance from the defect is from the nearest of that site and its H. r²SCAN and LAK are meta-GGAs, and HSE06 is a screened hybrid. A shift is a core electron's binding energy, as XPS sees it, less its element's mean in the perfect cell. An initial-state shift has no hole, and is that of the depth of r²SCAN's 1s level, for the metals too. A shift with the hole comes from the cost in total energy of taking an electron from one atom's O 1s, In 3d, Ga 2p or Zn 2p shell and out of the cell, while the valence electrons relax, without spin, and the atoms and the other core electrons are held. That cost less the 1s level's depth is set against its mean over eight O, or two atoms of that metal, drawn at random from the perfect cell, and the difference is added to the initial-state shift. A defect's cell is aligned with the perfect one on the levels of the half of the atoms that lie furthest from the defect. The atoms described are any hydroxyl's O, the nearest metal to any H on metal and, where electrons are trapped, the nearby metal or pair of metals whose spheres gain most s electrons in r²SCAN. Beside an H, those must also match the metals that hold the electrons in our DFT code. If that leaves no O or no metal, the most changed one is added, which is that within 4 Å whose 1s level the defect moves most, up or down. In, Ga and Zn count as bonded to O within 2.65, 2.35 and 2.5 Å, and to H within 2.45, 2.2 and 2.25, and H to O within 1.3. An initial-state shift can have the wrong sign beside a defect: in our first 450 or so defects, r²SCAN's hole added 0.4 to 1.0 eV at a hydroxyl, and took 0.3 to 1.0 eV from a metal with trapped electrons, 0.2 ± 0.1 from a hydride's metal and 0.1 ± 0.2 from an O beside a vacancy. Beside a charged defect that was alone, with no free carriers, the shifts would be roughly 0.2 eV higher for each positive charge and lower for each negative one, which can be 100% of them, and that isn't added. The few drawn atoms leave the zero of the shifts with a hole unsure by about 0.04 eV, or 8% of a shift of 0.5 eV. In five defects' cells, a cutoff of 600 eV or four k-points moved r²SCAN's shifts by at most 0.01 eV, or 2% of their mean size. Between gases, such shifts were within about 5% of those of PySCF with all electrons, though each metal had only two or three gases. No larger cell was tried, and no second code has repeated a film. Against hydroxyls' measured O 1s shifts in eight crystalline hydroxides and oxyhydroxides, r²SCAN's were 14% (0.16 eV) off on average, mostly too small, which passes our bar of 25%. LAK's and HSE06's were 12% off. In amorphous InGaZnO₄, ZnGa₂O₄ and ZnAl₂O₄, seven separations of O 1s from a metal's line, less the same in that metal's own oxide, were 92% (0.23 eV) off in r²SCAN, which misses that bar, though the sources themselves scatter by 0.1 to 0.3 eV. The shifts of metal–metal bonds in GaSe and InSe had the right sign and were 33% too small, but are too few for a test. No shift at a vacancy or a hydride was checked. Sites with no such form, which can be most of them, give no value. Two sites that lead to one form count once, and a quantity is over those that have it in all its methods. The methods share their atoms, so they can agree on a difference that is only the sample's scatter."], "members": [{"member": "In:Ga:Zn = 5:0:1, cooled at 30 K/ps", "note": "Over 28 values, with a standard error of about 0.07. In 3, the form lies over another that a wider search found at its site. In 2, the form leaves a lasting rearrangement of the film.", "r²SCAN": 0.18}, {"member": "In:Ga:Zn = 4:1:1, cooled at 10 K/ps", "note": "Over 30 values, with a standard error of about 0.12. In 8, the form leaves a lasting rearrangement of the film. In 3, the form relaxes to another structure in HSE06. In 6, the form lies over another that a wider search found at its site.", "r²SCAN": 0.33}, {"member": "In:Ga:Zn = 3:2:1, cooled at 10 K/ps", "note": "Over 32 values, with a standard error of about 0.13. In 4, the form leaves a lasting rearrangement of the film. In 1, the form lies over another that a wider search found at its site.", "r²SCAN": 0.59}, {"member": "In:Ga:Zn = 2:3:1, cooled at 10 K/ps", "note": "Over 34 values, with a standard error of about 0.23. In 9, the form leaves a lasting rearrangement of the film. In 4, the form lies over another that a wider search found at its site. In 1, the form relaxes to another structure in HSE06.", "r²SCAN": 0.44}, {"member": "In:Ga:Zn = 1:4:1, cooled at 10 K/ps", "note": "Over 32 values, with a standard error of about 0.12. In 5, the form leaves a lasting rearrangement of the film. In 2, the form lies over another that a wider search found at its site.", "r²SCAN": 0.53}, {"member": "In:Ga:Zn = 0:5:1, cooled at 10 K/ps", "note": "Over 33 values, with a standard error of about 0.20. In 8, the form leaves a lasting rearrangement of the film. In 4, the form lies over another that a wider search found at its site.", "r²SCAN": 0.55}]}, {"quantity": "the mean over a film of the change from the perfect film in the number of the cell's O other than a hydroxyl's with an initial-state shift of over +0.8 eV at charge −1 (with two electrons trapped on metals)", "methods_and_checks": ["Plane-wave PAW DFT in VASP 6.6.1, with the potentials In_d, Ga_d_GW, Zn, O and H, at 450 eV, in a periodic amorphous cell of about 72 metal atoms, made self-consistent at the one k-point (¼, ¼, ¼). Each run begins with a rough one in PBEsol, which in a charged cell gives a BRMIX warning, as it starts from neutral atoms. Every run is a single point at a structure that r²SCAN relaxed in our DFT code, in a cell that a learned potential had quenched. A defect's structure is a minimum from a search about one site. It needn't be the lowest there, nor its charge the stable one. The cell has one defect for about 100 O, and a uniform background cancels any charge. Its O are matched to the perfect film's by the least movement, which also names any vacant site, and a distance from the defect is from the nearest of that site and its H. r²SCAN and LAK are meta-GGAs, and HSE06 is a screened hybrid. A shift is a core electron's binding energy, as XPS sees it, less its element's mean in the perfect cell. An initial-state shift has no hole, and is that of the depth of r²SCAN's 1s level, for the metals too. A shift with the hole comes from the cost in total energy of taking an electron from one atom's O 1s, In 3d, Ga 2p or Zn 2p shell and out of the cell, while the valence electrons relax, without spin, and the atoms and the other core electrons are held. That cost less the 1s level's depth is set against its mean over eight O, or two atoms of that metal, drawn at random from the perfect cell, and the difference is added to the initial-state shift. A defect's cell is aligned with the perfect one on the levels of the half of the atoms that lie furthest from the defect. The atoms described are any hydroxyl's O, the nearest metal to any H on metal and, where electrons are trapped, the nearby metal or pair of metals whose spheres gain most s electrons in r²SCAN. Beside an H, those must also match the metals that hold the electrons in our DFT code. If that leaves no O or no metal, the most changed one is added, which is that within 4 Å whose 1s level the defect moves most, up or down. In, Ga and Zn count as bonded to O within 2.65, 2.35 and 2.5 Å, and to H within 2.45, 2.2 and 2.25, and H to O within 1.3. An initial-state shift can have the wrong sign beside a defect: in our first 450 or so defects, r²SCAN's hole added 0.4 to 1.0 eV at a hydroxyl, and took 0.3 to 1.0 eV from a metal with trapped electrons, 0.2 ± 0.1 from a hydride's metal and 0.1 ± 0.2 from an O beside a vacancy. Beside a charged defect that was alone, with no free carriers, the shifts would be roughly 0.2 eV higher for each positive charge and lower for each negative one, which can be 100% of them, and that isn't added. The few drawn atoms leave the zero of the shifts with a hole unsure by about 0.04 eV, or 8% of a shift of 0.5 eV. In five defects' cells, a cutoff of 600 eV or four k-points moved r²SCAN's shifts by at most 0.01 eV, or 2% of their mean size. Between gases, such shifts were within about 5% of those of PySCF with all electrons, though each metal had only two or three gases. No larger cell was tried, and no second code has repeated a film. Against hydroxyls' measured O 1s shifts in eight crystalline hydroxides and oxyhydroxides, r²SCAN's were 14% (0.16 eV) off on average, mostly too small, which passes our bar of 25%. LAK's and HSE06's were 12% off. In amorphous InGaZnO₄, ZnGa₂O₄ and ZnAl₂O₄, seven separations of O 1s from a metal's line, less the same in that metal's own oxide, were 92% (0.23 eV) off in r²SCAN, which misses that bar, though the sources themselves scatter by 0.1 to 0.3 eV. The shifts of metal–metal bonds in GaSe and InSe had the right sign and were 33% too small, but are too few for a test. No shift at a vacancy or a hydride was checked. Sites with no such form, which can be most of them, give no value. Two sites that lead to one form count once, and a quantity is over those that have it in all its methods. The methods share their atoms, so they can agree on a difference that is only the sample's scatter."], "members": [{"member": "In:Ga:Zn = 5:0:1, cooled at 30 K/ps", "note": "Over 29 values, with a standard error of about 0.08. In 25, the form is shallow in r²SCAN, and may ionise in a larger cell. In 21, the form leaves a lasting rearrangement of the film. In 29, the form is of a sort that in HSE06 is almost never as stable as charge +1, except in Ga-rich films with no In. In 3, the form lies over another that a wider search found at its site. In 4, the form relaxes to another structure in HSE06.", "r²SCAN": -0.03}, {"member": "In:Ga:Zn = 4:1:1, cooled at 10 K/ps", "note": "Over 30 values, with a standard error of about 0.15. In 15, the form is shallow in r²SCAN, and may ionise in a larger cell. In 30, the form is of a sort that in HSE06 is almost never as stable as charge +1, except in Ga-rich films with no In. In 16, the form leaves a lasting rearrangement of the film. In 4, the form lies over another that a wider search found at its site. In 3, the form relaxes to another structure in HSE06.", "r²SCAN": -0.33}, {"member": "In:Ga:Zn = 3:2:1, cooled at 10 K/ps", "note": "Over 32 values, with a standard error of about 0.15. In 32, the form is of a sort that in HSE06 is almost never as stable as charge +1, except in Ga-rich films with no In. In 13, the form leaves a lasting rearrangement of the film. In 21, the form is shallow in r²SCAN, and may ionise in a larger cell. In 13, the form lies over another that a wider search found at its site. In 1, the form relaxes to another structure in HSE06.", "r²SCAN": -0.09}, {"member": "In:Ga:Zn = 2:3:1, cooled at 10 K/ps", "note": "Over 34 values, with a standard error of about 0.19. In 14, the form is shallow in r²SCAN, and may ionise in a larger cell. In 7, the form lies over another that a wider search found at its site. In 34, the form is of a sort that in HSE06 is almost never as stable as charge +1, except in Ga-rich films with no In. In 14, the form leaves a lasting rearrangement of the film. In 2, the form relaxes to another structure in HSE06.", "r²SCAN": -0.47}, {"member": "In:Ga:Zn = 1:4:1, cooled at 10 K/ps", "note": "Over 34 values, with a standard error of about 0.20. In 18, the form leaves a lasting rearrangement of the film. In 34, the form is of a sort that in HSE06 is almost never as stable as charge +1, except in Ga-rich films with no In. In 6, the form is shallow in r²SCAN, and may ionise in a larger cell. In 5, the form lies over another that a wider search found at its site. In 1, the form relaxes to another structure in HSE06.", "r²SCAN": -0.26}, {"member": "In:Ga:Zn = 0:5:1, cooled at 10 K/ps", "note": "Over 36 values, with a standard error of about 0.23. In 20, the form leaves a lasting rearrangement of the film. In 36, the form is of a sort that in HSE06 is almost never as stable as charge +1, except in Ga-rich films with no In. In 5, the form lies over another that a wider search found at its site. In 1, the form is shallow in r²SCAN, and may ionise in a larger cell. In 1, the form relaxes to another structure in HSE06.", "r²SCAN": -0.58}]}, {"quantity": "the mean over a film of the change from the perfect film in the number of the cell's O with an initial-state shift of over +0.8 eV at charge −1", "methods_and_checks": ["Plane-wave PAW DFT in VASP 6.6.1, with the potentials In_d, Ga_d_GW, Zn, O and H, at 450 eV, in a periodic amorphous cell of about 72 metal atoms, made self-consistent at the one k-point (¼, ¼, ¼). Each run begins with a rough one in PBEsol, which in a charged cell gives a BRMIX warning, as it starts from neutral atoms. Every run is a single point at a structure that r²SCAN relaxed in our DFT code, in a cell that a learned potential had quenched. A defect's structure is a minimum from a search about one site. It needn't be the lowest there, nor its charge the stable one. The cell has one defect for about 100 O, and a uniform background cancels any charge. Its O are matched to the perfect film's by the least movement, which also names any vacant site, and a distance from the defect is from the nearest of that site and its H. r²SCAN and LAK are meta-GGAs, and HSE06 is a screened hybrid. A shift is a core electron's binding energy, as XPS sees it, less its element's mean in the perfect cell. An initial-state shift has no hole, and is that of the depth of r²SCAN's 1s level, for the metals too. A shift with the hole comes from the cost in total energy of taking an electron from one atom's O 1s, In 3d, Ga 2p or Zn 2p shell and out of the cell, while the valence electrons relax, without spin, and the atoms and the other core electrons are held. That cost less the 1s level's depth is set against its mean over eight O, or two atoms of that metal, drawn at random from the perfect cell, and the difference is added to the initial-state shift. A defect's cell is aligned with the perfect one on the levels of the half of the atoms that lie furthest from the defect. The atoms described are any hydroxyl's O, the nearest metal to any H on metal and, where electrons are trapped, the nearby metal or pair of metals whose spheres gain most s electrons in r²SCAN. Beside an H, those must also match the metals that hold the electrons in our DFT code. If that leaves no O or no metal, the most changed one is added, which is that within 4 Å whose 1s level the defect moves most, up or down. In, Ga and Zn count as bonded to O within 2.65, 2.35 and 2.5 Å, and to H within 2.45, 2.2 and 2.25, and H to O within 1.3. An initial-state shift can have the wrong sign beside a defect: in our first 450 or so defects, r²SCAN's hole added 0.4 to 1.0 eV at a hydroxyl, and took 0.3 to 1.0 eV from a metal with trapped electrons, 0.2 ± 0.1 from a hydride's metal and 0.1 ± 0.2 from an O beside a vacancy. Beside a charged defect that was alone, with no free carriers, the shifts would be roughly 0.2 eV higher for each positive charge and lower for each negative one, which can be 100% of them, and that isn't added. The few drawn atoms leave the zero of the shifts with a hole unsure by about 0.04 eV, or 8% of a shift of 0.5 eV. In five defects' cells, a cutoff of 600 eV or four k-points moved r²SCAN's shifts by at most 0.01 eV, or 2% of their mean size. Between gases, such shifts were within about 5% of those of PySCF with all electrons, though each metal had only two or three gases. No larger cell was tried, and no second code has repeated a film. Against hydroxyls' measured O 1s shifts in eight crystalline hydroxides and oxyhydroxides, r²SCAN's were 14% (0.16 eV) off on average, mostly too small, which passes our bar of 25%. LAK's and HSE06's were 12% off. In amorphous InGaZnO₄, ZnGa₂O₄ and ZnAl₂O₄, seven separations of O 1s from a metal's line, less the same in that metal's own oxide, were 92% (0.23 eV) off in r²SCAN, which misses that bar, though the sources themselves scatter by 0.1 to 0.3 eV. The shifts of metal–metal bonds in GaSe and InSe had the right sign and were 33% too small, but are too few for a test. No shift at a vacancy or a hydride was checked. Sites with no such form, which can be most of them, give no value. Two sites that lead to one form count once, and a quantity is over those that have it in all its methods. The methods share their atoms, so they can agree on a difference that is only the sample's scatter."], "members": [{"member": "In:Ga:Zn = 5:0:1, cooled at 30 K/ps", "note": "Over 30 values, with a standard error of about 0.05. In 30, the form is of a sort that usually isn't the lowest at this charge. In 11, the form leaves a lasting rearrangement of the film. In 3, the form lies over another that a wider search found at its site. In 2, the form relaxes to another structure in HSE06.", "r²SCAN": 0.0}, {"member": "In:Ga:Zn = 4:1:1, cooled at 10 K/ps", "note": "Over 28 values, with a standard error of about 0.10. In 28, the form is of a sort that usually isn't the lowest at this charge. In 2, the form relaxes to another structure in HSE06. In 9, the form leaves a lasting rearrangement of the film.", "r²SCAN": 0.0}, {"member": "In:Ga:Zn = 3:2:1, cooled at 10 K/ps", "note": "Over 32 values, with a standard error of about 0.09. In 1, the form lies over another that a wider search found at its site. In 32, the form is of a sort that usually isn't the lowest at this charge. In 9, the form leaves a lasting rearrangement of the film. In 1, the form relaxes to another structure in HSE06."}, {"member": "In:Ga:Zn = 2:3:1, cooled at 10 K/ps", "note": "Over 32 values, with a standard error of about 0.21. In 32, the form is of a sort that usually isn't the lowest at this charge. In 15, the form leaves a lasting rearrangement of the film. In 2, the form relaxes to another structure in HSE06. In 1, the form lies over another that a wider search found at its site."}, {"member": "In:Ga:Zn = 1:4:1, cooled at 10 K/ps", "note": "Over 32 values, with a standard error of about 0.19. In 32, the form is of a sort that usually isn't the lowest at this charge. In 11, the form leaves a lasting rearrangement of the film. In 1, the form lies over another that a wider search found at its site."}, {"member": "In:Ga:Zn = 0:5:1, cooled at 10 K/ps", "note": "Over 32 values, with a standard error of about 0.16. In 32, the form is of a sort that usually isn't the lowest at this charge. In 11, the form leaves a lasting rearrangement of the film."}]}, {"quantity": "the mean over a film of the Ga 2p shift of the most changed metal within 4 Å at charge +1, with the hole, in eV", "methods_and_checks": ["Plane-wave PAW DFT in VASP 6.6.1, with the potentials In_d, Ga_d_GW, Zn, O and H, at 450 eV, in a periodic amorphous cell of about 72 metal atoms, made self-consistent at the one k-point (¼, ¼, ¼). Each run begins with a rough one in PBEsol, which in a charged cell gives a BRMIX warning, as it starts from neutral atoms. Every run is a single point at a structure that r²SCAN relaxed in our DFT code, in a cell that a learned potential had quenched. A defect's structure is a minimum from a search about one site. It needn't be the lowest there, nor its charge the stable one. The cell has one defect for about 100 O, and a uniform background cancels any charge. Its O are matched to the perfect film's by the least movement, which also names any vacant site, and a distance from the defect is from the nearest of that site and its H. r²SCAN and LAK are meta-GGAs, and HSE06 is a screened hybrid. A shift is a core electron's binding energy, as XPS sees it, less its element's mean in the perfect cell. An initial-state shift has no hole, and is that of the depth of r²SCAN's 1s level, for the metals too. A shift with the hole comes from the cost in total energy of taking an electron from one atom's O 1s, In 3d, Ga 2p or Zn 2p shell and out of the cell, while the valence electrons relax, without spin, and the atoms and the other core electrons are held. That cost less the 1s level's depth is set against its mean over eight O, or two atoms of that metal, drawn at random from the perfect cell, and the difference is added to the initial-state shift. A defect's cell is aligned with the perfect one on the levels of the half of the atoms that lie furthest from the defect. The atoms described are any hydroxyl's O, the nearest metal to any H on metal and, where electrons are trapped, the nearby metal or pair of metals whose spheres gain most s electrons in r²SCAN. Beside an H, those must also match the metals that hold the electrons in our DFT code. If that leaves no O or no metal, the most changed one is added, which is that within 4 Å whose 1s level the defect moves most, up or down. In, Ga and Zn count as bonded to O within 2.65, 2.35 and 2.5 Å, and to H within 2.45, 2.2 and 2.25, and H to O within 1.3. An initial-state shift can have the wrong sign beside a defect: in our first 450 or so defects, r²SCAN's hole added 0.4 to 1.0 eV at a hydroxyl, and took 0.3 to 1.0 eV from a metal with trapped electrons, 0.2 ± 0.1 from a hydride's metal and 0.1 ± 0.2 from an O beside a vacancy. Beside a charged defect that was alone, with no free carriers, the shifts would be roughly 0.2 eV higher for each positive charge and lower for each negative one, which can be 100% of them, and that isn't added. The few drawn atoms leave the zero of the shifts with a hole unsure by about 0.04 eV, or 8% of a shift of 0.5 eV. In five defects' cells, a cutoff of 600 eV or four k-points moved r²SCAN's shifts by at most 0.01 eV, or 2% of their mean size. Between gases, such shifts were within about 5% of those of PySCF with all electrons, though each metal had only two or three gases. No larger cell was tried, and no second code has repeated a film. Against hydroxyls' measured O 1s shifts in eight crystalline hydroxides and oxyhydroxides, r²SCAN's were 14% (0.16 eV) off on average, mostly too small, which passes our bar of 25%. LAK's and HSE06's were 12% off. In amorphous InGaZnO₄, ZnGa₂O₄ and ZnAl₂O₄, seven separations of O 1s from a metal's line, less the same in that metal's own oxide, were 92% (0.23 eV) off in r²SCAN, which misses that bar, though the sources themselves scatter by 0.1 to 0.3 eV. The shifts of metal–metal bonds in GaSe and InSe had the right sign and were 33% too small, but are too few for a test. No shift at a vacancy or a hydride was checked. Sites with no such form, which can be most of them, give no value. Two sites that lead to one form count once, and a quantity is over those that have it in all its methods. The methods share their atoms, so they can agree on a difference that is only the sample's scatter."], "members": [{"member": "In:Ga:Zn = 4:1:1, cooled at 10 K/ps", "note": "Over 4 values, with a standard error of about 0.25. In 1, the form leaves a lasting rearrangement of the film. In 1, the form relaxes to another structure in HSE06.", "LAK": 0.18, "HSE06": 0.2}, {"member": "In:Ga:Zn = 3:2:1, cooled at 10 K/ps", "note": "Over 16 values, with a standard error of about 0.06. In 1, the form leaves a lasting rearrangement of the film. In 1, the form lies over another that a wider search found at its site.", "LAK": 0.2}, {"member": "In:Ga:Zn = 2:3:1, cooled at 10 K/ps", "note": "Over 20 values, with a standard error of about 0.05. In 3, the form lies over another that a wider search found at its site. In 5, the form leaves a lasting rearrangement of the film.", "r²SCAN": 0.24, "HSE06": 0.24}, {"member": "In:Ga:Zn = 1:4:1, cooled at 10 K/ps", "note": "Over 24 values, with a standard error of about 0.05. In 3, the form leaves a lasting rearrangement of the film. In 2, the form lies over another that a wider search found at its site.", "r²SCAN": 0.27}, {"member": "In:Ga:Zn = 0:5:1, cooled at 10 K/ps", "note": "Over 22 values, with a standard error of about 0.06. In 4, the form leaves a lasting rearrangement of the film. In 4, the form lies over another that a wider search found at its site.", "HSE06": 0.33}]}, {"quantity": "the mean over a film of the Zn 2p shift of a metal with a share of the trapped electrons at charge −1 (with two electrons trapped on metals), with the hole, in eV", "methods_and_checks": ["Plane-wave PAW DFT in VASP 6.6.1, with the potentials In_d, Ga_d_GW, Zn, O and H, at 450 eV, in a periodic amorphous cell of about 72 metal atoms, made self-consistent at the one k-point (¼, ¼, ¼). Each run begins with a rough one in PBEsol, which in a charged cell gives a BRMIX warning, as it starts from neutral atoms. Every run is a single point at a structure that r²SCAN relaxed in our DFT code, in a cell that a learned potential had quenched. A defect's structure is a minimum from a search about one site. It needn't be the lowest there, nor its charge the stable one. The cell has one defect for about 100 O, and a uniform background cancels any charge. Its O are matched to the perfect film's by the least movement, which also names any vacant site, and a distance from the defect is from the nearest of that site and its H. r²SCAN and LAK are meta-GGAs, and HSE06 is a screened hybrid. A shift is a core electron's binding energy, as XPS sees it, less its element's mean in the perfect cell. An initial-state shift has no hole, and is that of the depth of r²SCAN's 1s level, for the metals too. A shift with the hole comes from the cost in total energy of taking an electron from one atom's O 1s, In 3d, Ga 2p or Zn 2p shell and out of the cell, while the valence electrons relax, without spin, and the atoms and the other core electrons are held. That cost less the 1s level's depth is set against its mean over eight O, or two atoms of that metal, drawn at random from the perfect cell, and the difference is added to the initial-state shift. A defect's cell is aligned with the perfect one on the levels of the half of the atoms that lie furthest from the defect. The atoms described are any hydroxyl's O, the nearest metal to any H on metal and, where electrons are trapped, the nearby metal or pair of metals whose spheres gain most s electrons in r²SCAN. Beside an H, those must also match the metals that hold the electrons in our DFT code. If that leaves no O or no metal, the most changed one is added, which is that within 4 Å whose 1s level the defect moves most, up or down. In, Ga and Zn count as bonded to O within 2.65, 2.35 and 2.5 Å, and to H within 2.45, 2.2 and 2.25, and H to O within 1.3. An initial-state shift can have the wrong sign beside a defect: in our first 450 or so defects, r²SCAN's hole added 0.4 to 1.0 eV at a hydroxyl, and took 0.3 to 1.0 eV from a metal with trapped electrons, 0.2 ± 0.1 from a hydride's metal and 0.1 ± 0.2 from an O beside a vacancy. Beside a charged defect that was alone, with no free carriers, the shifts would be roughly 0.2 eV higher for each positive charge and lower for each negative one, which can be 100% of them, and that isn't added. The few drawn atoms leave the zero of the shifts with a hole unsure by about 0.04 eV, or 8% of a shift of 0.5 eV. In five defects' cells, a cutoff of 600 eV or four k-points moved r²SCAN's shifts by at most 0.01 eV, or 2% of their mean size. Between gases, such shifts were within about 5% of those of PySCF with all electrons, though each metal had only two or three gases. No larger cell was tried, and no second code has repeated a film. Against hydroxyls' measured O 1s shifts in eight crystalline hydroxides and oxyhydroxides, r²SCAN's were 14% (0.16 eV) off on average, mostly too small, which passes our bar of 25%. LAK's and HSE06's were 12% off. In amorphous InGaZnO₄, ZnGa₂O₄ and ZnAl₂O₄, seven separations of O 1s from a metal's line, less the same in that metal's own oxide, were 92% (0.23 eV) off in r²SCAN, which misses that bar, though the sources themselves scatter by 0.1 to 0.3 eV. The shifts of metal–metal bonds in GaSe and InSe had the right sign and were 33% too small, but are too few for a test. No shift at a vacancy or a hydride was checked. Sites with no such form, which can be most of them, give no value. Two sites that lead to one form count once, and a quantity is over those that have it in all its methods. The methods share their atoms, so they can agree on a difference that is only the sample's scatter."], "members": [{"member": "In:Ga:Zn = 4:1:1, cooled at 10 K/ps", "note": "Over 4 values, with a standard error of about 0.11. In 4, the form is shallow in r²SCAN, and may ionise in a larger cell. In 4, the form is of a sort that in HSE06 is almost never as stable as charge +1, except in Ga-rich films with no In. In 1, the form leaves a lasting rearrangement of the film.", "r²SCAN": -0.2, "LAK": -0.3}, {"member": "In:Ga:Zn = 2:3:1, cooled at 10 K/ps", "note": "Over 4 values, with a standard error of about 0.21. In 2, the form is shallow in r²SCAN, and may ionise in a larger cell. In 4, the form is of a sort that in HSE06 is almost never as stable as charge +1, except in Ga-rich films with no In. In 2, the form leaves a lasting rearrangement of the film. In 1, the form lies over another that a wider search found at its site.", "r²SCAN": -0.37, "LAK": -0.46, "HSE06": -0.46}, {"member": "In:Ga:Zn = 1:4:1, cooled at 10 K/ps", "note": "Over 6 values, with a standard error of about 0.09. In 2, the form is shallow in r²SCAN, and may ionise in a larger cell. In 2, the form lies over another that a wider search found at its site. In 6, the form is of a sort that in HSE06 is almost never as stable as charge +1, except in Ga-rich films with no In. In 3, the form leaves a lasting rearrangement of the film.", "r²SCAN": -0.25, "HSE06": -0.33}, {"member": "In:Ga:Zn = 0:5:1, cooled at 10 K/ps", "note": "Over 9 values, with a standard error of about 0.14. In 9, the form is of a sort that in HSE06 is almost never as stable as charge +1, except in Ga-rich films with no In. In 1, the form is shallow in r²SCAN, and may ionise in a larger cell. In 7, the form leaves a lasting rearrangement of the film. In 1, the form lies over another that a wider search found at its site.", "r²SCAN": -0.09, "LAK": -0.13}]}, {"quantity": "the mean over a film of the Ga 2p shift of a metal with a share of the trapped electrons at charge −1 (with two electrons trapped on metals), with the hole, in eV", "methods_and_checks": ["Plane-wave PAW DFT in VASP 6.6.1, with the potentials In_d, Ga_d_GW, Zn, O and H, at 450 eV, in a periodic amorphous cell of about 72 metal atoms, made self-consistent at the one k-point (¼, ¼, ¼). Each run begins with a rough one in PBEsol, which in a charged cell gives a BRMIX warning, as it starts from neutral atoms. Every run is a single point at a structure that r²SCAN relaxed in our DFT code, in a cell that a learned potential had quenched. A defect's structure is a minimum from a search about one site. It needn't be the lowest there, nor its charge the stable one. The cell has one defect for about 100 O, and a uniform background cancels any charge. Its O are matched to the perfect film's by the least movement, which also names any vacant site, and a distance from the defect is from the nearest of that site and its H. r²SCAN and LAK are meta-GGAs, and HSE06 is a screened hybrid. A shift is a core electron's binding energy, as XPS sees it, less its element's mean in the perfect cell. An initial-state shift has no hole, and is that of the depth of r²SCAN's 1s level, for the metals too. A shift with the hole comes from the cost in total energy of taking an electron from one atom's O 1s, In 3d, Ga 2p or Zn 2p shell and out of the cell, while the valence electrons relax, without spin, and the atoms and the other core electrons are held. That cost less the 1s level's depth is set against its mean over eight O, or two atoms of that metal, drawn at random from the perfect cell, and the difference is added to the initial-state shift. A defect's cell is aligned with the perfect one on the levels of the half of the atoms that lie furthest from the defect. The atoms described are any hydroxyl's O, the nearest metal to any H on metal and, where electrons are trapped, the nearby metal or pair of metals whose spheres gain most s electrons in r²SCAN. Beside an H, those must also match the metals that hold the electrons in our DFT code. If that leaves no O or no metal, the most changed one is added, which is that within 4 Å whose 1s level the defect moves most, up or down. In, Ga and Zn count as bonded to O within 2.65, 2.35 and 2.5 Å, and to H within 2.45, 2.2 and 2.25, and H to O within 1.3. An initial-state shift can have the wrong sign beside a defect: in our first 450 or so defects, r²SCAN's hole added 0.4 to 1.0 eV at a hydroxyl, and took 0.3 to 1.0 eV from a metal with trapped electrons, 0.2 ± 0.1 from a hydride's metal and 0.1 ± 0.2 from an O beside a vacancy. Beside a charged defect that was alone, with no free carriers, the shifts would be roughly 0.2 eV higher for each positive charge and lower for each negative one, which can be 100% of them, and that isn't added. The few drawn atoms leave the zero of the shifts with a hole unsure by about 0.04 eV, or 8% of a shift of 0.5 eV. In five defects' cells, a cutoff of 600 eV or four k-points moved r²SCAN's shifts by at most 0.01 eV, or 2% of their mean size. Between gases, such shifts were within about 5% of those of PySCF with all electrons, though each metal had only two or three gases. No larger cell was tried, and no second code has repeated a film. Against hydroxyls' measured O 1s shifts in eight crystalline hydroxides and oxyhydroxides, r²SCAN's were 14% (0.16 eV) off on average, mostly too small, which passes our bar of 25%. LAK's and HSE06's were 12% off. In amorphous InGaZnO₄, ZnGa₂O₄ and ZnAl₂O₄, seven separations of O 1s from a metal's line, less the same in that metal's own oxide, were 92% (0.23 eV) off in r²SCAN, which misses that bar, though the sources themselves scatter by 0.1 to 0.3 eV. The shifts of metal–metal bonds in GaSe and InSe had the right sign and were 33% too small, but are too few for a test. No shift at a vacancy or a hydride was checked. Sites with no such form, which can be most of them, give no value. Two sites that lead to one form count once, and a quantity is over those that have it in all its methods. The methods share their atoms, so they can agree on a difference that is only the sample's scatter."], "members": [{"member": "In:Ga:Zn = 3:2:1, cooled at 10 K/ps", "note": "Over 5 values, with a standard error of about 0.18. In 4, the form is shallow in r²SCAN, and may ionise in a larger cell. In 3, the form lies over another that a wider search found at its site. In 5, the form is of a sort that in HSE06 is almost never as stable as charge +1, except in Ga-rich films with no In. In 1, the form relaxes to another structure in HSE06. In 2, the form leaves a lasting rearrangement of the film.", "r²SCAN": -0.76, "LAK": -0.82, "HSE06": -0.87}, {"member": "In:Ga:Zn = 2:3:1, cooled at 10 K/ps", "note": "Over 20 values, with a standard error of about 0.06. In 4, the form is shallow in r²SCAN, and may ionise in a larger cell. In 5, the form lies over another that a wider search found at its site. In 20, the form is of a sort that in HSE06 is almost never as stable as charge +1, except in Ga-rich films with no In. In 11, the form leaves a lasting rearrangement of the film. In 2, the form relaxes to another structure in HSE06.", "r²SCAN": -0.53, "LAK": -0.58, "HSE06": -0.57}, {"member": "In:Ga:Zn = 1:4:1, cooled at 10 K/ps", "note": "Over 17 values, with a standard error of about 0.08. In 11, the form leaves a lasting rearrangement of the film. In 17, the form is of a sort that in HSE06 is almost never as stable as charge +1, except in Ga-rich films with no In. In 2, the form is shallow in r²SCAN, and may ionise in a larger cell. In 4, the form lies over another that a wider search found at its site.", "r²SCAN": -0.53, "LAK": -0.56, "HSE06": -0.57}, {"member": "In:Ga:Zn = 0:5:1, cooled at 10 K/ps", "note": "Over 57 values, with a standard error of about 0.04. In 31, the form leaves a lasting rearrangement of the film. In 57, the form is of a sort that in HSE06 is almost never as stable as charge +1, except in Ga-rich films with no In. In 9, the form lies over another that a wider search found at its site. In 1, the form is shallow in r²SCAN, and may ionise in a larger cell. In 2, the form relaxes to another structure in HSE06.", "r²SCAN": -0.51, "LAK": -0.54, "HSE06": -0.55}], "agreement": {"margin": 0.25, "all methods": {"on_each_member's_sign": {"agree": 4, "disagree": 0}, "on_each_pair's_order": {"agree": 0, "disagree": 0, "too_close_to_tell": 6}}, "LAK against r²SCAN": {"on_each_member's_sign": {"agree": 4, "disagree": 0}, "on_each_pair's_order": {"agree": 0, "disagree": 0, "too_close_to_tell": 6}, "mean_difference": -0.0425, "mean_absolute_difference_as_percent_of_the_mean_size": 7.3, "mean_absolute_difference_in_changes_between_members_as_percent_of_their_mean_size": null}, "HSE06 against r²SCAN": {"on_each_member's_sign": {"agree": 4, "disagree": 0}, "on_each_pair's_order": {"agree": 0, "disagree": 0, "too_close_to_tell": 6}, "mean_difference": -0.0575, "mean_absolute_difference_as_percent_of_the_mean_size": 9.9, "mean_absolute_difference_in_changes_between_members_as_percent_of_their_mean_size": null}}}, {"quantity": "the mean over a film of the Ga 2p shift of the nearest metal to an H on metal at charge −1, with the hole, in eV", "methods_and_checks": ["Plane-wave PAW DFT in VASP 6.6.1, with the potentials In_d, Ga_d_GW, Zn, O and H, at 450 eV, in a periodic amorphous cell of about 72 metal atoms, made self-consistent at the one k-point (¼, ¼, ¼). Each run begins with a rough one in PBEsol, which in a charged cell gives a BRMIX warning, as it starts from neutral atoms. Every run is a single point at a structure that r²SCAN relaxed in our DFT code, in a cell that a learned potential had quenched. A defect's structure is a minimum from a search about one site. It needn't be the lowest there, nor its charge the stable one. The cell has one defect for about 100 O, and a uniform background cancels any charge. Its O are matched to the perfect film's by the least movement, which also names any vacant site, and a distance from the defect is from the nearest of that site and its H. r²SCAN and LAK are meta-GGAs, and HSE06 is a screened hybrid. A shift is a core electron's binding energy, as XPS sees it, less its element's mean in the perfect cell. An initial-state shift has no hole, and is that of the depth of r²SCAN's 1s level, for the metals too. A shift with the hole comes from the cost in total energy of taking an electron from one atom's O 1s, In 3d, Ga 2p or Zn 2p shell and out of the cell, while the valence electrons relax, without spin, and the atoms and the other core electrons are held. That cost less the 1s level's depth is set against its mean over eight O, or two atoms of that metal, drawn at random from the perfect cell, and the difference is added to the initial-state shift. A defect's cell is aligned with the perfect one on the levels of the half of the atoms that lie furthest from the defect. The atoms described are any hydroxyl's O, the nearest metal to any H on metal and, where electrons are trapped, the nearby metal or pair of metals whose spheres gain most s electrons in r²SCAN. Beside an H, those must also match the metals that hold the electrons in our DFT code. If that leaves no O or no metal, the most changed one is added, which is that within 4 Å whose 1s level the defect moves most, up or down. In, Ga and Zn count as bonded to O within 2.65, 2.35 and 2.5 Å, and to H within 2.45, 2.2 and 2.25, and H to O within 1.3. An initial-state shift can have the wrong sign beside a defect: in our first 450 or so defects, r²SCAN's hole added 0.4 to 1.0 eV at a hydroxyl, and took 0.3 to 1.0 eV from a metal with trapped electrons, 0.2 ± 0.1 from a hydride's metal and 0.1 ± 0.2 from an O beside a vacancy. Beside a charged defect that was alone, with no free carriers, the shifts would be roughly 0.2 eV higher for each positive charge and lower for each negative one, which can be 100% of them, and that isn't added. The few drawn atoms leave the zero of the shifts with a hole unsure by about 0.04 eV, or 8% of a shift of 0.5 eV. In five defects' cells, a cutoff of 600 eV or four k-points moved r²SCAN's shifts by at most 0.01 eV, or 2% of their mean size. Between gases, such shifts were within about 5% of those of PySCF with all electrons, though each metal had only two or three gases. No larger cell was tried, and no second code has repeated a film. Against hydroxyls' measured O 1s shifts in eight crystalline hydroxides and oxyhydroxides, r²SCAN's were 14% (0.16 eV) off on average, mostly too small, which passes our bar of 25%. LAK's and HSE06's were 12% off. In amorphous InGaZnO₄, ZnGa₂O₄ and ZnAl₂O₄, seven separations of O 1s from a metal's line, less the same in that metal's own oxide, were 92% (0.23 eV) off in r²SCAN, which misses that bar, though the sources themselves scatter by 0.1 to 0.3 eV. The shifts of metal–metal bonds in GaSe and InSe had the right sign and were 33% too small, but are too few for a test. No shift at a vacancy or a hydride was checked. Sites with no such form, which can be most of them, give no value. Two sites that lead to one form count once, and a quantity is over those that have it in all its methods. The methods share their atoms, so they can agree on a difference that is only the sample's scatter."], "members": [{"member": "In:Ga:Zn = 3:2:1, cooled at 10 K/ps", "note": "Over 9 values, with a standard error of about 0.05. In 3, the form leaves a lasting rearrangement of the film. In 9, the form is of a sort that usually isn't the lowest at this charge."}, {"member": "In:Ga:Zn = 2:3:1, cooled at 10 K/ps", "note": "Over 15 values, with a standard error of about 0.07. In 8, the form leaves a lasting rearrangement of the film. In 15, the form is of a sort that usually isn't the lowest at this charge.", "r²SCAN": -0.2}, {"member": "In:Ga:Zn = 1:4:1, cooled at 10 K/ps", "note": "Over 21 values, with a standard error of about 0.06. In 7, the form leaves a lasting rearrangement of the film. In 21, the form is of a sort that usually isn't the lowest at this charge.", "r²SCAN": -0.35, "LAK": -0.34, "HSE06": -0.37}, {"member": "In:Ga:Zn = 0:5:1, cooled at 10 K/ps", "note": "Over 26 values, with a standard error of about 0.06. In 26, the form is of a sort that usually isn't the lowest at this charge. In 10, the form leaves a lasting rearrangement of the film.", "HSE06": -0.24}]}]}